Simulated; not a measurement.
{"material": "Ga in Pd at 650 K", "family": "solutes at the grain boundaries of liners, plugs and other chip metals", "design": {"metal": "Pd", "solute": "Ga", "kelvin": 650}, "subject": "A solute's segregation to high-angle grain boundaries of a metal", "method": "The DFT code: r²SCAN with PAW at 420 eV and Gaussian smearing of 0.2 eV, extrapolated to none, with spin where the host is Co, and a starting spin on solutes that may keep one. One solute lies in a crystal of 96 to 128 atoms, or at one of three high-angle boundaries in a periodic bicrystal of 80 to 112. The learned potential PET-OMat (or PET-MAD, for Ti, and for O and F in Co, Mo and W) picks up to four sites at each, and DFT relaxes them. The boundaries' widths, the harmonic vibrations and the thermal expansion come from such a potential. White and Coghlan's isotherm combines the sites. Each energy is corrected, from DFT's stress, for the strain that the cell would release if the grain could swell or the boundary widen. The boundary's stiffness is the potential's.", "check_against_measurements": {"summary": "No usable free energy of one solute was found measured in any of these metals, so the checks are on others. On fourteen pairs in Cu, Ni, Al, Pt and Nb, the change between two solutes was 0.28 eV off, against 0.46 for predicting no change, and on ten in Fe it was 0.55 against 0.35, mostly since P and S were 1.1 and 0.7 eV too strong, with nearly every large change in the right direction. The measured values were about 0.6 of ours, so the error grows with the strength. Four pairs in hcp metals were checked, which is too few for a verdict. Ca and Y in Mg (−0.37 and −0.25 eV) were near the −0.32 and −0.27 that we derived from single boundaries' profiles (Mouhib 2024, whose own value from the peak is about −0.16, and Robson 2016). Co and Cr in Zr were too strong by 1.2 and 0.5 eV, against tracer diffusion's −0.07 and 0 (Corvalán Moya 2007), and the cause is unchecked. In an as-grown Ru film, which needn't be at equilibrium, one impurity that segregates in our calculation wasn't enriched at the boundaries (Wang and co-workers). Nothing checks the deepest site or the added volume, and the clean boundaries' energies, which the reports print, failed a check against hot metals, by threefold in W and Mo.", "properties": {"free energy of segregation to the boundaries": {"bar": "unchecked", "least_change_taken_as_resolved": "0.7 eV"}}, "failed": {"a clean boundary's energy": "an error in a change of 0.60 in the logarithm, against a bar of 0.30 and 0.50 for predicting no change"}}, "limits": "Three ordered boundaries stand for a polycrystal's. The sites fill independently, so solutes neither attract nor repel one another, beyond their own images 5 to 10 Å away. Whether the solute would dissolve or precipitate isn't tested. A site is set aside if the boundary rebuilds around it and stays so without the solute. In the small cell one grain can slide about 1 Å towards a solute. Such sites are kept, and their number is rough. A solute with no preference comes out near −0.05 eV, since the sites that are counted can make several monolayers. The boundaries in Ti, hcp Co and Au include twins or other boundaries of low energy, since some that are more general rebuild in the potential. r²SCAN in the DFT code gives hcp Co a fault of −75 mJ/m², against a measured 27 (Korner 1983), and magnetises Pd, which is held nonmagnetic here. The causes are unchecked. A solute with spin starts from one state in each cell, and no lower one is sought. In test cells of non-magnetic metals, of which only Cu's had a grain boundary, other starts lowered none by more than 0.13 eV, except Co in Au (0.7 eV). At the twist boundaries of Ti and hcp Co, the k-mesh lacks some of the cell's symmetry along its long axis, which the DFT code may warn of. The effect wasn't measured.", "values": [{"property": "volume that one dissolved atom adds", "value": -1.441, "unit": "Å³"}, {"property": "free energy of segregation to the boundaries", "value": -0.354, "unit": "eV"}, {"property": "segregation energy at the deepest site that was calculated", "value": -0.627, "unit": "eV"}], "free_energy_of_segregation_eV_by_kelvin": {"400": -0.399, "500": -0.378, "600": -0.361, "700": -0.347, "800": -0.338, "900": -0.334}, "report": "Pd is fcc here, with a = 3.908 Å and a bulk modulus of 184 GPa.\nIn the grain, Ga (in place of one Pd, 12 neighbours at 2.73 Å and the next at 3.92) changes the volume by -1.44 Å³, or -10% of one Pd atom's. The learned potential PET-OMat relaxed that cell, and r²SCAN's forces on it were too small to ask for a further step.\nThe energy to move one Ga from the grain to each site, without vibrations, so that a negative one attracts it. The learned potential PET-OMat picked and first relaxed these sites, and r²SCAN in the DFT code relaxed them further wherever its forces asked for that. A site's number names a place in that clean boundary, and is the same for every solute in this metal. Its count can take in other sites that are nearly alike.\n  Σ5(210) tilt, clean 0.96 J/m² at 0 K:\n    -0.63 eV, counted as 5.9 sites/nm² (in place of one Pd, 0.3 Å from site 1, 9 neighbours at 2.39–2.66 Å and the next at 3.58)\n    -0.55 eV, counted as 5.9 sites/nm² (in place of one Pd, 0.3 Å from site 2, 9 neighbours at 2.37–2.79 Å and the next at 3.26)\n    -0.44 eV, counted as 5.9 sites/nm² (interstitial, 9 neighbours at 2.37–2.73 Å and the next at 3.24)\n  Σ9(221) tilt, clean 0.80 J/m² at 0 K:\n    -0.33 eV, counted as 8.7 sites/nm² (in place of one Pd, 0.1 Å from site 1, with like sites only 2.76 Å apart, 10 neighbours at 2.46–2.77 Å and the next at 3.82)\n    -0.10 eV, counted as 4.4 sites/nm² (in place of one Pd, 0.1 Å from site 2, with like sites only 2.76 Å apart, 10 neighbours at 2.46–2.84 Å and the next at 3.57)\n    -0.07 eV, counted as 4.4 sites/nm² (in place of one Pd, 0.1 Å from site 3, with like sites only 2.76 Å apart, 10 neighbours at 2.47–2.82 Å and the next at 3.53)\n    -0.02 eV, counted as 8.7 sites/nm² (interstitial, with like sites only 2.75 Å apart, 8 neighbours at 2.34–2.54 Å and the next at 3.45)\n  Σ5(100) twist, clean 0.73 J/m² at 0 K:\n    -0.22 eV, counted as 21.0 sites/nm² (in place of one Pd, 0.2 Å from site 1, with like sites only 2.55 Å apart, 10 neighbours at 2.45–3.01 Å and the next at 3.68)\n    -0.06 eV, counted as 21.0 sites/nm² (in place of one Pd, 0.0 Å from site 3, with like sites only 2.72 Å apart, 12 neighbours at 2.65–2.87 Å and the next at 3.86)\n    +0.10 eV, counted as 5.2 sites/nm² (in place of one Pd, 0.0 Å from site 4, 12 neighbours at 2.69–2.75 Å and the next at 3.80)\n    +0.17 eV, counted as 10.5 sites/nm² (interstitial, with like sites only 2.79 Å apart, 9 neighbours at 2.38–2.66 Å and the next at 3.35)\nTo the three boundaries together, at 650 K and a quarter of a monolayer, the free energy of segregation is -0.35 eV. It would be -0.44 without the vibrations and thermal expansion, which are the learned potential's, on the structures that it relaxed.", "cells": [{"cell": "clean grain", "k_mesh": [6, 6, 6], "energy_eV": -754458.8097940629, "stress_GPa": [[-0.1881, 0.0, 0.0], [0.0, -0.1881, -0.0], [0.0, -0.0, -0.1881]], "total_site_moment_bohr_magnetons": 0.0, "start_made_by": "the ideal lattice", "start_angstrom": {"symbols": ["Pd", "Pd", "Pd", "Pd", "Pd", "Pd", "Pd", "Pd", "Pd", "Pd", "Pd", "Pd", "Pd", "Pd", "Pd", "Pd", "Pd", "Pd", "Pd", "Pd", "Pd", "Pd", "Pd", "Pd", "Pd", "Pd", "Pd", "Pd", "Pd", "Pd", "Pd", "Pd", "Pd", "Pd", "Pd", "Pd", "Pd", "Pd", "Pd", "Pd", "Pd", "Pd", "Pd", "Pd", "Pd", "Pd", "Pd", "Pd", "Pd", "Pd", "Pd", "Pd", "Pd", "Pd", "Pd", "Pd", "Pd", "Pd", "Pd", "Pd", "Pd", "Pd", "Pd", "Pd", "Pd", "Pd", "Pd", "Pd", "Pd", "Pd", "Pd", "Pd", "Pd", "Pd", "Pd", "Pd", "Pd", "Pd", "Pd", "Pd", "Pd", "Pd", "Pd", "Pd", "Pd", "Pd", "Pd", "Pd", "Pd", "Pd", "Pd", "Pd", "Pd", "Pd", "Pd", "Pd", "Pd", "Pd", "Pd", "Pd", "Pd", "Pd", "Pd", "Pd", "Pd", "Pd", "Pd", "Pd"], "cell": [[11.7243, 0.0, 0.0], [0.0, 11.7243, 0.0], [0.0, 0.0, 11.7243]], "positions": [[0.0, 0.0, 0.0], [0.0, 1.95405, 1.95405], [1.95405, 0.0, 1.95405], [1.95405, 1.95405, 0.0], [0.0, 0.0, 3.9081], [0.0, 1.95405, 5.86215], [1.95405, 0.0, 5.86215], [1.95405, 1.95405, 3.9081], [0.0, 0.0, 7.8162], [0.0, 1.95405, 9.77025], [1.95405, 0.0, 9.77025], [1.95405, 1.95405, 7.8162], [0.0, 3.9081, 0.0], [0.0, 5.86215, 1.95405], [1.95405, 3.9081, 1.95405], [1.95405, 5.86215, 0.0], [0.0, 3.9081, 3.9081], [0.0, 5.86215, 5.86215], [1.95405, 3.9081, 5.86215], [1.95405, 5.86215, 3.9081], [0.0, 3.9081, 7.8162], [0.0, 5.86215, 9.77025], [1.95405, 3.9081, 9.77025], [1.95405, 5.86215, 7.8162], [0.0, 7.8162, 0.0], [0.0, 9.77025, 1.95405], [1.95405, 7.8162, 1.95405], [1.95405, 9.77025, 0.0], [0.0, 7.8162, 3.9081], [0.0, 9.77025, 5.86215], [1.95405, 7.8162, 5.86215], [1.95405, 9.77025, 3.9081], [0.0, 7.8162, 7.8162], [0.0, 9.77025, 9.77025], [1.95405, 7.8162, 9.77025], [1.95405, 9.77025, 7.8162], [3.9081, 0.0, 0.0], [3.9081, 1.95405, 1.95405], [5.86215, 0.0, 1.95405], [5.86215, 1.95405, 0.0], [3.9081, 0.0, 3.9081], [3.9081, 1.95405, 5.86215], [5.86215, 0.0, 5.86215], [5.86215, 1.95405, 3.9081], [3.9081, 0.0, 7.8162], [3.9081, 1.95405, 9.77025], [5.86215, 0.0, 9.77025], [5.86215, 1.95405, 7.8162], [3.9081, 3.9081, 0.0], [3.9081, 5.86215, 1.95405], [5.86215, 3.9081, 1.95405], [5.86215, 5.86215, 0.0], [3.9081, 3.9081, 3.9081], [3.9081, 5.86215, 5.86215], [5.86215, 3.9081, 5.86215], [5.86215, 5.86215, 3.9081], [3.9081, 3.9081, 7.8162], [3.9081, 5.86215, 9.77025], [5.86215, 3.9081, 9.77025], [5.86215, 5.86215, 7.8162], [3.9081, 7.8162, 0.0], [3.9081, 9.77025, 1.95405], [5.86215, 7.8162, 1.95405], [5.86215, 9.77025, 0.0], [3.9081, 7.8162, 3.9081], [3.9081, 9.77025, 5.86215], [5.86215, 7.8162, 5.86215], [5.86215, 9.77025, 3.9081], [3.9081, 7.8162, 7.8162], [3.9081, 9.77025, 9.77025], [5.86215, 7.8162, 9.77025], [5.86215, 9.77025, 7.8162], [7.8162, 0.0, 0.0], [7.8162, 1.95405, 1.95405], [9.77025, 0.0, 1.95405], [9.77025, 1.95405, 0.0], [7.8162, 0.0, 3.9081], [7.8162, 1.95405, 5.86215], [9.77025, 0.0, 5.86215], [9.77025, 1.95405, 3.9081], [7.8162, 0.0, 7.8162], [7.8162, 1.95405, 9.77025], [9.77025, 0.0, 9.77025], [9.77025, 1.95405, 7.8162], [7.8162, 3.9081, 0.0], [7.8162, 5.86215, 1.95405], [9.77025, 3.9081, 1.95405], [9.77025, 5.86215, 0.0], [7.8162, 3.9081, 3.9081], [7.8162, 5.86215, 5.86215], [9.77025, 3.9081, 5.86215], [9.77025, 5.86215, 3.9081], [7.8162, 3.9081, 7.8162], [7.8162, 5.86215, 9.77025], [9.77025, 3.9081, 9.77025], [9.77025, 5.86215, 7.8162], [7.8162, 7.8162, 0.0], [7.8162, 9.77025, 1.95405], [9.77025, 7.8162, 1.95405], [9.77025, 9.77025, 0.0], [7.8162, 7.8162, 3.9081], [7.8162, 9.77025, 5.86215], [9.77025, 7.8162, 5.86215], [9.77025, 9.77025, 3.9081], [7.8162, 7.8162, 7.8162], [7.8162, 9.77025, 9.77025], [9.77025, 7.8162, 9.77025], [9.77025, 9.77025, 7.8162]]}, "relaxed_by_dft_angstrom": {"symbols": ["Pd", "Pd", "Pd", "Pd", "Pd", "Pd", "Pd", "Pd", "Pd", "Pd", "Pd", "Pd", "Pd", "Pd", "Pd", "Pd", "Pd", "Pd", "Pd", "Pd", "Pd", "Pd", "Pd", "Pd", "Pd", "Pd", "Pd", "Pd", "Pd", "Pd", "Pd", "Pd", "Pd", "Pd", "Pd", "Pd", "Pd", "Pd", "Pd", "Pd", "Pd", "Pd", "Pd", "Pd", "Pd", "Pd", "Pd", "Pd", "Pd", "Pd", "Pd", "Pd", "Pd", "Pd", "Pd", "Pd", "Pd", "Pd", "Pd", "Pd", "Pd", "Pd", "Pd", "Pd", "Pd", "Pd", "Pd", "Pd", "Pd", "Pd", "Pd", "Pd", "Pd", "Pd", "Pd", "Pd", "Pd", "Pd", "Pd", "Pd", "Pd", "Pd", "Pd", "Pd", "Pd", "Pd", "Pd", "Pd", "Pd", "Pd", "Pd", "Pd", "Pd", "Pd", "Pd", "Pd", "Pd", "Pd", "Pd", "Pd", "Pd", "Pd", "Pd", "Pd", "Pd", "Pd", "Pd", "Pd"], "cell": [[11.7243, 0.0, 0.0], [0.0, 11.7243, 0.0], [0.0, 0.0, 11.7243]], "positions": [[0.0, 0.0, 0.0], [0.0, 1.95405, 1.95405], [1.95405, 0.0, 1.95405], [1.95405, 1.95405, 0.0], [0.0, 0.0, 3.9081], [0.0, 1.95405, 5.86215], [1.95405, 0.0, 5.86215], [1.95405, 1.95405, 3.9081], [0.0, 0.0, 7.8162], [0.0, 1.95405, 9.77025], [1.95405, 0.0, 9.77025], [1.95405, 1.95405, 7.8162], [0.0, 3.9081, 0.0], [0.0, 5.86215, 1.95405], [1.95405, 3.9081, 1.95405], [1.95405, 5.86215, 0.0], [0.0, 3.9081, 3.9081], [0.0, 5.86215, 5.86215], [1.95405, 3.9081, 5.86215], [1.95405, 5.86215, 3.9081], [0.0, 3.9081, 7.8162], [0.0, 5.86215, 9.77025], [1.95405, 3.9081, 9.77025], [1.95405, 5.86215, 7.8162], [0.0, 7.8162, 0.0], [0.0, 9.77025, 1.95405], [1.95405, 7.8162, 1.95405], [1.95405, 9.77025, 0.0], [0.0, 7.8162, 3.9081], [0.0, 9.77025, 5.86215], [1.95405, 7.8162, 5.86215], [1.95405, 9.77025, 3.9081], [0.0, 7.8162, 7.8162], [0.0, 9.77025, 9.77025], [1.95405, 7.8162, 9.77025], [1.95405, 9.77025, 7.8162], [3.9081, 0.0, 0.0], [3.9081, 1.95405, 1.95405], [5.86215, 0.0, 1.95405], [5.86215, 1.95405, 0.0], [3.9081, 0.0, 3.9081], [3.9081, 1.95405, 5.86215], [5.86215, 0.0, 5.86215], [5.86215, 1.95405, 3.9081], [3.9081, 0.0, 7.8162], [3.9081, 1.95405, 9.77025], [5.86215, 0.0, 9.77025], [5.86215, 1.95405, 7.8162], [3.9081, 3.9081, 0.0], [3.9081, 5.86215, 1.95405], [5.86215, 3.9081, 1.95405], [5.86215, 5.86215, 0.0], [3.9081, 3.9081, 3.9081], [3.9081, 5.86215, 5.86215], [5.86215, 3.9081, 5.86215], [5.86215, 5.86215, 3.9081], [3.9081, 3.9081, 7.8162], [3.9081, 5.86215, 9.77025], [5.86215, 3.9081, 9.77025], [5.86215, 5.86215, 7.8162], [3.9081, 7.8162, 0.0], [3.9081, 9.77025, 1.95405], [5.86215, 7.8162, 1.95405], [5.86215, 9.77025, 0.0], [3.9081, 7.8162, 3.9081], [3.9081, 9.77025, 5.86215], [5.86215, 7.8162, 5.86215], [5.86215, 9.77025, 3.9081], [3.9081, 7.8162, 7.8162], [3.9081, 9.77025, 9.77025], [5.86215, 7.8162, 9.77025], [5.86215, 9.77025, 7.8162], [7.8162, 0.0, 0.0], [7.8162, 1.95405, 1.95405], [9.77025, 0.0, 1.95405], [9.77025, 1.95405, 0.0], [7.8162, 0.0, 3.9081], [7.8162, 1.95405, 5.86215], [9.77025, 0.0, 5.86215], [9.77025, 1.95405, 3.9081], [7.8162, 0.0, 7.8162], [7.8162, 1.95405, 9.77025], [9.77025, 0.0, 9.77025], [9.77025, 1.95405, 7.8162], [7.8162, 3.9081, 0.0], [7.8162, 5.86215, 1.95405], [9.77025, 3.9081, 1.95405], [9.77025, 5.86215, 0.0], [7.8162, 3.9081, 3.9081], [7.8162, 5.86215, 5.86215], [9.77025, 3.9081, 5.86215], [9.77025, 5.86215, 3.9081], [7.8162, 3.9081, 7.8162], [7.8162, 5.86215, 9.77025], [9.77025, 3.9081, 9.77025], [9.77025, 5.86215, 7.8162], [7.8162, 7.8162, 0.0], [7.8162, 9.77025, 1.95405], [9.77025, 7.8162, 1.95405], [9.77025, 9.77025, 0.0], [7.8162, 7.8162, 3.9081], [7.8162, 9.77025, 5.86215], [9.77025, 7.8162, 5.86215], [9.77025, 9.77025, 3.9081], [7.8162, 7.8162, 7.8162], [7.8162, 9.77025, 9.77025], [9.77025, 7.8162, 9.77025], [9.77025, 9.77025, 7.8162]]}}, {"cell": "grain with one Ga", "site": "in place of one Pd, 12 neighbours at 2.73 Å and the next at 3.92", "energy_from_the_grain_eV": 0.0, "k_mesh": [6, 6, 6], "energy_eV": -751265.4926352842, "stress_GPa": [[-0.0231, -0.0, -0.0], [-0.0, -0.0231, 0.0], [-0.0, 0.0, -0.0231]], "total_site_moment_bohr_magnetons": 0.0, "start_made_by": "relaxation in the learned potential PET-OMat", "start_angstrom": {"symbols": ["Ga", "Pd", "Pd", "Pd", "Pd", "Pd", "Pd", "Pd", "Pd", "Pd", "Pd", "Pd", "Pd", "Pd", "Pd", "Pd", "Pd", "Pd", "Pd", "Pd", "Pd", "Pd", "Pd", "Pd", "Pd", "Pd", "Pd", "Pd", "Pd", "Pd", "Pd", "Pd", "Pd", "Pd", "Pd", "Pd", "Pd", "Pd", "Pd", "Pd", "Pd", "Pd", "Pd", "Pd", "Pd", "Pd", "Pd", "Pd", "Pd", "Pd", "Pd", "Pd", "Pd", "Pd", "Pd", "Pd", "Pd", "Pd", "Pd", "Pd", "Pd", "Pd", "Pd", "Pd", "Pd", "Pd", "Pd", "Pd", "Pd", "Pd", "Pd", "Pd", "Pd", "Pd", "Pd", "Pd", "Pd", "Pd", "Pd", "Pd", "Pd", "Pd", "Pd", "Pd", "Pd", "Pd", "Pd", "Pd", "Pd", "Pd", "Pd", "Pd", "Pd", "Pd", "Pd", "Pd", "Pd", "Pd", "Pd", "Pd", "Pd", "Pd", "Pd", "Pd", "Pd", "Pd", "Pd", "Pd"], "cell": [[11.7243, 0.0, 0.0], [0.0, 11.7243, 0.0], [0.0, 0.0, 11.7243]], "positions": [[0.001141, 0.002503, 0.005775], [0.001141, 1.935338, 1.93861], [1.933976, 0.002503, 1.93861], [1.933976, 1.935338, 0.005775], [0.001141, 0.002503, 3.924414], [0.001141, 1.960064, 5.867925], [1.958702, 0.002503, 5.867925], [1.950689, 1.95205, 3.908409], [0.001141, 0.002503, 7.811436], [0.001141, 1.935338, 9.79724], [1.933976, 0.002503, 9.79724], [1.950689, 1.95205, 7.827442], [0.001141, 3.921142, 0.005775], [0.001141, 5.864653, 1.963336], [1.950689, 3.905137, 1.955322], [1.958702, 5.864653, 0.005775], [0.001141, 3.909063, 3.912335], [0.001141, 5.864653, 5.867925], [1.954783, 3.909424, 5.867925], [1.954783, 5.864653, 3.912696], [0.001141, 3.909063, 7.823515], [0.001141, 5.864653, 9.772515], [1.950689, 3.905137, 9.780528], [1.954783, 5.864653, 7.823154], [0.001141, 7.808164, 0.005775], [0.001141, 9.793968, 1.93861], [1.950689, 7.82417, 1.955322], [1.933976, 9.793968, 0.005775], [0.001141, 7.820243, 3.912335], [0.001141, 9.769243, 5.867925], [1.954783, 7.819882, 5.867925], [1.950689, 9.777256, 3.908409], [0.001141, 7.820243, 7.823515], [0.001141, 9.793968, 9.79724], [1.950689, 7.82417, 9.780528], [1.950689, 9.777256, 7.827442], [3.91978, 0.002503, 0.005775], [3.903775, 1.95205, 1.955322], [5.863291, 0.002503, 1.963336], [5.863291, 1.960064, 0.005775], [3.907701, 0.002503, 3.912335], [3.908062, 1.956145, 5.867925], [5.863291, 0.002503, 5.867925], [5.863291, 1.956145, 3.912696], [3.907701, 0.002503, 7.823515], [3.903775, 1.95205, 9.780528], [5.863291, 0.002503, 9.772515], [5.863291, 1.956145, 7.823154], [3.907701, 3.909063, 0.005775], [3.908062, 5.864653, 1.959417], [5.863291, 3.909424, 1.959417], [5.863291, 5.864653, 0.005775], [3.905861, 3.907222, 3.910494], [3.908494, 5.864653, 5.867925], [5.863291, 3.909856, 5.867925], [5.863291, 5.864653, 3.913128], [3.905861, 3.907222, 7.825356], [3.908062, 5.864653, 9.776433], [5.863291, 3.909424, 9.776433], [5.863291, 5.864653, 7.822723], [3.907701, 7.820243, 0.005775], [3.903775, 9.777256, 1.955322], [5.863291, 7.819882, 1.959417], [5.863291, 9.769243, 0.005775], [3.905861, 7.822084, 3.910494], [3.908062, 9.773162, 5.867925], [5.863291, 7.819451, 5.867925], [5.863291, 9.773162, 3.912696], [3.905861, 7.822084, 7.825356], [3.903775, 9.777256, 9.780528], [5.863291, 7.819882, 9.776433], [5.863291, 9.773162, 7.823154], [7.806803, 0.002503, 0.005775], [7.822808, 1.95205, 1.955322], [9.792607, 0.002503, 1.93861], [9.792607, 1.935338, 0.005775], [7.818881, 0.002503, 3.912335], [7.818521, 1.956145, 5.867925], [9.767881, 0.002503, 5.867925], [9.775894, 1.95205, 3.908409], [7.818881, 0.002503, 7.823515], [7.822808, 1.95205, 9.780528], [9.792607, 0.002503, 9.79724], [9.775894, 1.95205, 7.827442], [7.818881, 3.909063, 0.005775], [7.818521, 5.864653, 1.959417], [9.775894, 3.905137, 1.955322], [9.767881, 5.864653, 0.005775], [7.820722, 3.907222, 3.910494], [7.818089, 5.864653, 5.867925], [9.7718, 3.909424, 5.867925], [9.7718, 5.864653, 3.912696], [7.820722, 3.907222, 7.825356], [7.818521, 5.864653, 9.776433], [9.775894, 3.905137, 9.780528], [9.7718, 5.864653, 7.823154], [7.818881, 7.820243, 0.005775], [7.822808, 9.777256, 1.955322], [9.775894, 7.82417, 1.955322], [9.792607, 9.793968, 0.005775], [7.820722, 7.822084, 3.910494], [7.818521, 9.773162, 5.867925], [9.7718, 7.819882, 5.867925], [9.775894, 9.777256, 3.908409], [7.820722, 7.822084, 7.825356], [7.822808, 9.777256, 9.780528], [9.775894, 7.82417, 9.780528], [9.775894, 9.777256, 7.827442]]}, "relaxed_by_dft_angstrom": {"symbols": ["Ga", "Pd", "Pd", "Pd", "Pd", "Pd", "Pd", "Pd", "Pd", "Pd", "Pd", "Pd", "Pd", "Pd", "Pd", "Pd", "Pd", "Pd", "Pd", "Pd", "Pd", "Pd", "Pd", "Pd", "Pd", "Pd", "Pd", "Pd", "Pd", "Pd", "Pd", "Pd", "Pd", "Pd", "Pd", "Pd", "Pd", "Pd", "Pd", "Pd", "Pd", "Pd", "Pd", "Pd", "Pd", "Pd", "Pd", "Pd", "Pd", "Pd", "Pd", "Pd", "Pd", "Pd", "Pd", "Pd", "Pd", "Pd", "Pd", "Pd", "Pd", "Pd", "Pd", "Pd", "Pd", "Pd", "Pd", "Pd", "Pd", "Pd", "Pd", "Pd", "Pd", "Pd", "Pd", "Pd", "Pd", "Pd", "Pd", "Pd", "Pd", "Pd", "Pd", "Pd", "Pd", "Pd", "Pd", "Pd", "Pd", "Pd", "Pd", "Pd", "Pd", "Pd", "Pd", "Pd", "Pd", "Pd", "Pd", "Pd", "Pd", "Pd", "Pd", "Pd", "Pd", "Pd", "Pd", "Pd"], "cell": [[11.7243, 0.0, 0.0], [0.0, 11.7243, 0.0], [0.0, 0.0, 11.7243]], "positions": [[0.001141, 0.002503, 0.005775], [0.001141, 1.935338, 1.93861], [1.933976, 0.002503, 1.93861], [1.933976, 1.935338, 0.005775], [0.001141, 0.002503, 3.924414], [0.001141, 1.960064, 5.867925], [1.958702, 0.002503, 5.867925], [1.950688, 1.95205, 3.908409], [0.001141, 0.002503, 7.811436], [0.001141, 1.935338, 9.79724], [1.933976, 0.002503, 9.79724], [1.950688, 1.95205, 7.827442], [0.001141, 3.921142, 0.005775], [0.001141, 5.864653, 1.963336], [1.950688, 3.905137, 1.955322], [1.958702, 5.864653, 0.005775], [0.001141, 3.909063, 3.912335], [0.001141, 5.864653, 5.867925], [1.954783, 3.909424, 5.867925], [1.954783, 5.864653, 3.912696], [0.001141, 3.909063, 7.823515], [0.001141, 5.864653, 9.772515], [1.950688, 3.905137, 9.780528], [1.954783, 5.864653, 7.823154], [0.001141, 7.808164, 0.005775], [0.001141, 9.793968, 1.93861], [1.950688, 7.82417, 1.955322], [1.933976, 9.793968, 0.005775], [0.001141, 7.820243, 3.912335], [0.001141, 9.769243, 5.867925], [1.954783, 7.819882, 5.867925], [1.950688, 9.777256, 3.908409], [0.001141, 7.820243, 7.823515], [0.001141, 9.793968, 9.79724], [1.950688, 7.82417, 9.780528], [1.950688, 9.777256, 7.827442], [3.91978, 0.002503, 0.005775], [3.903775, 1.95205, 1.955322], [5.863291, 0.002503, 1.963336], [5.863291, 1.960064, 0.005775], [3.907701, 0.002503, 3.912335], [3.908062, 1.956145, 5.867925], [5.863291, 0.002503, 5.867925], [5.863291, 1.956145, 3.912696], [3.907701, 0.002503, 7.823515], [3.903775, 1.95205, 9.780528], [5.863291, 0.002503, 9.772515], [5.863291, 1.956145, 7.823154], [3.907701, 3.909063, 0.005775], [3.908062, 5.864653, 1.959417], [5.863291, 3.909424, 1.959417], [5.863291, 5.864653, 0.005775], [3.90586, 3.907222, 3.910494], [3.908494, 5.864653, 5.867925], [5.863291, 3.909856, 5.867925], [5.863291, 5.864653, 3.913128], [3.90586, 3.907222, 7.825356], [3.908062, 5.864653, 9.776433], [5.863291, 3.909424, 9.776433], [5.863291, 5.864653, 7.822723], [3.907701, 7.820243, 0.005775], [3.903775, 9.777256, 1.955322], [5.863291, 7.819882, 1.959417], [5.863291, 9.769243, 0.005775], [3.90586, 7.822084, 3.910494], [3.908062, 9.773161, 5.867925], [5.863291, 7.819451, 5.867925], [5.863291, 9.773161, 3.912696], [3.90586, 7.822084, 7.825356], [3.903775, 9.777256, 9.780528], [5.863291, 7.819882, 9.776433], [5.863291, 9.773161, 7.823154], [7.806802, 0.002503, 0.005775], [7.822808, 1.95205, 1.955322], [9.792606, 0.002503, 1.93861], [9.792606, 1.935338, 0.005775], [7.818881, 0.002503, 3.912335], [7.81852, 1.956145, 5.867925], [9.767881, 0.002503, 5.867925], [9.775894, 1.95205, 3.908409], [7.818881, 0.002503, 7.823515], [7.822808, 1.95205, 9.780528], [9.792606, 0.002503, 9.79724], [9.775894, 1.95205, 7.827442], [7.818881, 3.909063, 0.005775], [7.81852, 5.864653, 1.959417], [9.775894, 3.905137, 1.955322], [9.767881, 5.864653, 0.005775], [7.820722, 3.907222, 3.910494], [7.818089, 5.864653, 5.867925], [9.7718, 3.909424, 5.867925], [9.7718, 5.864653, 3.912696], [7.820722, 3.907222, 7.825356], [7.81852, 5.864653, 9.776433], [9.775894, 3.905137, 9.780528], [9.7718, 5.864653, 7.823154], [7.818881, 7.820243, 0.005775], [7.822808, 9.777256, 1.955322], [9.775894, 7.82417, 1.955322], [9.792606, 9.793968, 0.005775], [7.820722, 7.822084, 3.910494], [7.81852, 9.773161, 5.867925], [9.7718, 7.819882, 5.867925], [9.775894, 9.777256, 3.908409], [7.820722, 7.822084, 7.825356], [7.822808, 9.777256, 9.780528], [9.775894, 7.82417, 9.780528], [9.775894, 9.777256, 7.827442]]}}, {"cell": "clean Σ5(210) tilt boundary", "k_mesh": [4, 4, 2], "energy_eV": -614736.0621304845, "stress_GPa": [[2.4553, -0.009, 0.0613], [-0.009, 2.2455, 0.0176], [0.0613, 0.0176, -0.5007]], "total_site_moment_bohr_magnetons": 0.0, "start_made_by": "relaxation in the learned potential PET-OMat", "start_angstrom": {"symbols": ["Pd", "Pd", "Pd", "Pd", "Pd", "Pd", "Pd", "Pd", "Pd", "Pd", "Pd", "Pd", "Pd", "Pd", "Pd", "Pd", "Pd", "Pd", "Pd", "Pd", "Pd", "Pd", "Pd", "Pd", "Pd", "Pd", "Pd", "Pd", "Pd", "Pd", "Pd", "Pd", "Pd", "Pd", "Pd", "Pd", "Pd", "Pd", "Pd", "Pd", "Pd", "Pd", "Pd", "Pd", "Pd", "Pd", "Pd", "Pd", "Pd", "Pd", "Pd", "Pd", "Pd", "Pd", "Pd", "Pd", "Pd", "Pd", "Pd", "Pd", "Pd", "Pd", "Pd", "Pd", "Pd", "Pd", "Pd", "Pd", "Pd", "Pd", "Pd", "Pd", "Pd", "Pd", "Pd", "Pd", "Pd", "Pd", "Pd", "Pd", "Pd", "Pd", "Pd", "Pd", "Pd", "Pd", "Pd", "Pd"], "cell": [[7.8162, 0.0, 0.0], [0.0, 8.738777, 0.0], [-1.921483, 1.092347, 19.982565]], "positions": [[0.003328, 1.117722, 15.437052], [1.962753, 2.862383, 16.657819], [0.008077, 4.580934, 17.268816], [0.009167, 1.916829, 18.228467], [1.964155, 3.718393, 19.146506], [5.872721, 1.090583, 19.993841], [1.932519, 1.739813, 0.858611], [3.887507, 3.541377, 1.77665], [3.888597, 0.877273, 2.736301], [1.933921, 2.595823, 3.347298], [1.939297, 8.709873, 4.568064], [1.952086, 2.765202, 14.203869], [3.906492, 4.481781, 13.620165], [-0.002989, 1.815455, 12.638717], [1.949822, 3.610019, 11.7161], [1.949211, 0.979267, 10.899016], [-0.005713, 2.729103, 10.002558], [1.947464, 4.47894, 9.1061], [1.946852, 1.848188, 8.289016], [3.899663, 3.642751, 7.3664], [-0.009818, 0.976425, 6.384951], [1.944588, 2.693004, 5.801248], [1.957378, 5.48711, 15.437052], [3.916803, 7.231772, 16.657819], [1.962127, 8.950322, 17.268816], [1.963217, 6.286218, 18.228467], [3.918205, 8.087782, 19.146506], [0.010571, 5.459971, 19.993841], [3.886569, 6.109202, 0.858611], [5.841557, 7.910766, 1.77665], [5.842647, 5.246661, 2.736301], [3.887971, 6.965212, 3.347298], [3.893347, 4.340485, 4.568064], [3.906136, 7.134591, 14.203869], [5.860542, 8.85117, 13.620165], [1.951061, 6.184844, 12.638717], [3.903872, 7.979407, 11.7161], [3.903261, 5.348656, 10.899016], [1.948337, 7.098492, 10.002558], [3.901514, 8.848328, 9.1061], [3.900902, 6.217576, 8.289016], [5.853713, 8.01214, 7.3664], [1.944232, 5.345814, 6.384951], [3.898638, 7.062393, 5.801248], [3.911428, 1.117722, 15.437052], [5.870853, 2.862383, 16.657819], [3.916177, 4.580934, 17.268816], [3.917267, 1.916829, 18.228467], [5.872255, 3.718393, 19.146506], [1.964621, 1.090583, 19.993841], [5.840619, 1.739813, 0.858611], [-0.020593, 3.541377, 1.77665], [-0.019503, 0.877273, 2.736301], [5.842021, 2.595823, 3.347298], [5.847397, 8.709873, 4.568064], [5.860186, 2.765202, 14.203869], [-0.001608, 4.481781, 13.620165], [3.905111, 1.815455, 12.638717], [5.857922, 3.610019, 11.7161], [5.857311, 0.979267, 10.899016], [3.902387, 2.729103, 10.002558], [5.855564, 4.47894, 9.1061], [5.854952, 1.848188, 8.289016], [-0.008437, 3.642751, 7.3664], [3.898282, 0.976425, 6.384951], [5.852688, 2.693004, 5.801248], [5.865478, 5.48711, 15.437052], [0.008703, 7.231772, 16.657819], [5.870227, 8.950322, 17.268816], [5.871317, 6.286218, 18.228467], [0.010105, 8.087782, 19.146506], [3.918671, 5.459971, 19.993841], [-0.021531, 6.109202, 0.858611], [1.933457, 7.910766, 1.77665], [1.934547, 5.246661, 2.736301], [-0.020129, 6.965212, 3.347298], [-0.014753, 4.340485, 4.568064], [-0.001964, 7.134591, 14.203869], [1.952442, 8.85117, 13.620165], [5.859161, 6.184844, 12.638717], [-0.004228, 7.979407, 11.7161], [-0.004839, 5.348656, 10.899016], [5.856437, 7.098492, 10.002558], [-0.006586, 8.848328, 9.1061], [-0.007198, 6.217576, 8.289016], [1.945613, 8.01214, 7.3664], [5.852332, 5.345814, 6.384951], [-0.009462, 7.062393, 5.801248]]}, "relaxed_by_dft_angstrom": {"symbols": ["Pd", "Pd", "Pd", "Pd", "Pd", "Pd", "Pd", "Pd", "Pd", "Pd", "Pd", "Pd", "Pd", "Pd", "Pd", "Pd", "Pd", "Pd", "Pd", "Pd", "Pd", "Pd", "Pd", "Pd", "Pd", "Pd", "Pd", "Pd", "Pd", "Pd", "Pd", "Pd", "Pd", "Pd", "Pd", "Pd", "Pd", "Pd", "Pd", "Pd", "Pd", "Pd", "Pd", "Pd", "Pd", "Pd", "Pd", "Pd", "Pd", "Pd", "Pd", "Pd", "Pd", "Pd", "Pd", "Pd", "Pd", "Pd", "Pd", "Pd", "Pd", "Pd", "Pd", "Pd", "Pd", "Pd", "Pd", "Pd", "Pd", "Pd", "Pd", "Pd", "Pd", "Pd", "Pd", "Pd", "Pd", "Pd", "Pd", "Pd", "Pd", "Pd", "Pd", "Pd", "Pd", "Pd", "Pd", "Pd"], "cell": [[7.8162, 0.0, 0.0], [0.0, 8.738777, 0.0], [-1.921483, 1.092347, 19.982565]], "positions": [[0.003328, 1.117722, 15.437052], [1.962753, 2.862383, 16.657819], [0.008077, 4.580934, 17.268816], [0.009167, 1.916829, 18.228467], [1.964155, 3.718393, 19.146506], [5.872721, 1.090583, 19.993841], [1.932519, 1.739813, 0.858611], [3.887507, 3.541377, 1.77665], [3.888597, 0.877273, 2.736301], [1.933921, 2.595823, 3.347298], [1.939297, 8.709873, 4.568064], [1.952086, 2.765202, 14.203869], [3.906492, 4.481781, 13.620165], [-0.002989, 1.815455, 12.638717], [1.949822, 3.610019, 11.7161], [1.949211, 0.979267, 10.899016], [-0.005713, 2.729103, 10.002558], [1.947464, 4.47894, 9.1061], [1.946852, 1.848188, 8.289016], [3.899663, 3.642751, 7.3664], [-0.009818, 0.976425, 6.384951], [1.944588, 2.693004, 5.801248], [1.957378, 5.48711, 15.437052], [3.916803, 7.231772, 16.657819], [1.962127, 8.950322, 17.268816], [1.963217, 6.286218, 18.228467], [3.918205, 8.087782, 19.146506], [0.010571, 5.459971, 19.993841], [3.886569, 6.109202, 0.858611], [5.841557, 7.910766, 1.77665], [5.842647, 5.246661, 2.736301], [3.887971, 6.965212, 3.347298], [3.893347, 4.340485, 4.568064], [3.906136, 7.134591, 14.203869], [5.860542, 8.85117, 13.620165], [1.951061, 6.184844, 12.638717], [3.903872, 7.979407, 11.7161], [3.903261, 5.348656, 10.899016], [1.948337, 7.098492, 10.002558], [3.901514, 8.848328, 9.1061], [3.900902, 6.217576, 8.289016], [5.853713, 8.01214, 7.3664], [1.944232, 5.345814, 6.384951], [3.898638, 7.062393, 5.801248], [3.911428, 1.117722, 15.437052], [5.870853, 2.862383, 16.657819], [3.916177, 4.580934, 17.268816], [3.917267, 1.916829, 18.228467], [5.872255, 3.718393, 19.146506], [1.964621, 1.090583, 19.993841], [5.840619, 1.739813, 0.858611], [-0.020593, 3.541377, 1.77665], [-0.019503, 0.877273, 2.736301], [5.842021, 2.595823, 3.347298], [5.847397, 8.709873, 4.568064], [5.860186, 2.765202, 14.203869], [-0.001608, 4.481781, 13.620165], [3.905111, 1.815455, 12.638717], [5.857922, 3.610019, 11.7161], [5.857311, 0.979267, 10.899016], [3.902387, 2.729103, 10.002558], [5.855564, 4.47894, 9.1061], [5.854952, 1.848188, 8.289016], [-0.008437, 3.642751, 7.3664], [3.898282, 0.976425, 6.384951], [5.852688, 2.693004, 5.801248], [5.865478, 5.48711, 15.437052], [0.008703, 7.231772, 16.657819], [5.870227, 8.950322, 17.268816], [5.871317, 6.286218, 18.228467], [0.010105, 8.087782, 19.146506], [3.918671, 5.459971, 19.993841], [-0.021531, 6.109202, 0.858611], [1.933457, 7.910766, 1.77665], [1.934547, 5.246661, 2.736301], [-0.020129, 6.965212, 3.347298], [-0.014753, 4.340485, 4.568064], [-0.001964, 7.134591, 14.203869], [1.952442, 8.85117, 13.620165], [5.859161, 6.184844, 12.638717], [-0.004228, 7.979407, 11.7161], [-0.004839, 5.348656, 10.899016], [5.856437, 7.098492, 10.002558], [-0.006586, 8.848328, 9.1061], [-0.007198, 6.217576, 8.289016], [1.945613, 8.01214, 7.3664], [5.852332, 5.345814, 6.384951], [-0.009462, 7.062393, 5.801248]]}}, {"cell": "Σ5(210) tilt boundary with one Ga", "site": "in place of one Pd, 0.3 Å from site 1, 9 neighbours at 2.39–2.66 Å and the next at 3.58", "energy_from_the_grain_eV": -0.627, "k_mesh": [4, 4, 2], "energy_eV": -611543.351830657, "stress_GPa": [[2.6229, 0.0009, 0.06], [0.0009, 2.4148, -0.2037], [0.06, -0.2037, 0.4651]], "total_site_moment_bohr_magnetons": 0.0, "start_made_by": "relaxation in the learned potential PET-OMat", "start_angstrom": {"symbols": ["Pd", "Pd", "Pd", "Pd", "Pd", "Pd", "Pd", "Pd", "Pd", "Pd", "Pd", "Pd", "Pd", "Pd", "Pd", "Pd", "Pd", "Pd", "Pd", "Pd", "Pd", "Pd", "Pd", "Pd", "Pd", "Pd", "Pd", "Pd", "Pd", "Pd", "Pd", "Pd", "Pd", "Pd", "Pd", "Pd", "Pd", "Pd", "Pd", "Pd", "Pd", "Pd", "Pd", "Ga", "Pd", "Pd", "Pd", "Pd", "Pd", "Pd", "Pd", "Pd", "Pd", "Pd", "Pd", "Pd", "Pd", "Pd", "Pd", "Pd", "Pd", "Pd", "Pd", "Pd", "Pd", "Pd", "Pd", "Pd", "Pd", "Pd", "Pd", "Pd", "Pd", "Pd", "Pd", "Pd", "Pd", "Pd", "Pd", "Pd", "Pd", "Pd", "Pd", "Pd", "Pd", "Pd", "Pd", "Pd"], "cell": [[7.8162, 0.0, 0.0], [0.0, 8.738777, 0.0], [-1.921483, 1.092347, 19.982565]], "positions": [[0.001931, 1.119646, 15.437094], [1.963308, 2.726907, 16.660752], [0.009289, 4.442551, 17.273024], [0.010858, 1.764046, 18.238709], [1.966144, 3.561784, 19.155581], [5.875341, 0.922651, 20.011619], [1.936725, 1.565787, 0.874098], [3.889463, 3.347507, 1.781736], [3.890551, 0.694443, 2.752074], [1.924994, 2.402089, 3.381379], [1.949248, 8.620547, 4.586755], [1.948364, 2.904054, 14.205076], [3.904877, 4.62042, 13.6053], [-0.004632, 1.960251, 12.637287], [1.948272, 3.758021, 11.703269], [1.951264, 1.125167, 10.907436], [-0.007216, 2.885204, 9.988969], [1.955401, 4.6362, 9.056746], [1.940268, 1.978634, 8.295638], [3.898366, 3.764974, 7.349547], [-0.011828, 1.087409, 6.37485], [1.905607, 2.833874, 5.822016], [1.95644, 5.489205, 15.44864], [3.919194, 7.09685, 16.688099], [1.963411, 8.810529, 17.264599], [1.964397, 6.142319, 18.260574], [3.911656, 7.935339, 19.186435], [0.017028, 5.304484, 20.019168], [3.889169, 5.950924, 0.938358], [5.811563, 7.727616, 1.830868], [5.835694, 5.072857, 2.759412], [3.89016, 6.773101, 3.573219], [3.892934, 4.13609, 4.508073], [3.90433, 7.26247, 14.231832], [5.859072, 8.986455, 13.612543], [1.951015, 6.324857, 12.646143], [3.902232, 8.116288, 11.735068], [3.902089, 5.494006, 10.884869], [1.958463, 7.242998, 10.003215], [3.899921, 8.998044, 9.109771], [3.899453, 6.359411, 8.231654], [5.840985, 8.14158, 7.362622], [2.068311, 5.543386, 6.188764], [3.895084, 7.340996, 5.900621], [3.913552, 1.11989, 15.437905], [5.871318, 2.728077, 16.664462], [3.91716, 4.442522, 17.272066], [3.918031, 1.764212, 18.239142], [5.874564, 3.561799, 19.162552], [1.966812, 0.929932, 20.008214], [5.841188, 1.565974, 0.873922], [-0.018522, 3.364917, 1.79378], [-0.017652, 0.696716, 2.717555], [5.855322, 2.401451, 3.381301], [5.837991, 8.618829, 4.586994], [5.859298, 2.903287, 14.207161], [-0.003272, 4.622128, 13.595513], [3.903586, 1.962067, 12.641191], [5.85685, 3.757799, 11.704532], [5.852779, 1.124953, 10.907243], [3.901345, 2.881076, 9.994313], [5.844677, 4.635984, 9.057386], [5.858569, 1.978246, 8.295344], [-0.010519, 3.837176, 7.349396], [3.896713, 1.117512, 6.310011], [5.885896, 2.834458, 5.821617], [5.867289, 5.487852, 15.447426], [0.007731, 7.097333, 16.68651], [5.871503, 8.811075, 17.274406], [5.872815, 6.141555, 18.262323], [0.021128, 7.935107, 19.186084], [3.916832, 5.3043, 20.018932], [-0.019386, 5.950731, 0.89961], [1.967619, 7.727173, 1.830702], [1.945543, 5.072979, 2.758638], [-0.017457, 6.809626, 3.386487], [-0.013965, 4.304556, 4.556342], [-0.003784, 7.262361, 14.228468], [1.951358, 8.986932, 13.615092], [5.856364, 6.325194, 12.645811], [-0.004909, 8.115056, 11.730905], [-0.006173, 5.497257, 10.879065], [5.843762, 7.243072, 10.003342], [-0.008147, 8.990789, 9.127382], [-0.008703, 6.364583, 8.285896], [1.954697, 8.142176, 7.363158], [5.72418, 5.545226, 6.184484], [-0.010937, 7.156946, 5.823307]]}, "relaxed_by_dft_angstrom": {"symbols": ["Pd", "Pd", "Pd", "Pd", "Pd", "Pd", "Pd", "Pd", "Pd", "Pd", "Pd", "Pd", "Pd", "Pd", "Pd", "Pd", "Pd", "Pd", "Pd", "Pd", "Pd", "Pd", "Pd", "Pd", "Pd", "Pd", "Pd", "Pd", "Pd", "Pd", "Pd", "Pd", "Pd", "Pd", "Pd", "Pd", "Pd", "Pd", "Pd", "Pd", "Pd", "Pd", "Pd", "Ga", "Pd", "Pd", "Pd", "Pd", "Pd", "Pd", "Pd", "Pd", "Pd", "Pd", "Pd", "Pd", "Pd", "Pd", "Pd", "Pd", "Pd", "Pd", "Pd", "Pd", "Pd", "Pd", "Pd", "Pd", "Pd", "Pd", "Pd", "Pd", "Pd", "Pd", "Pd", "Pd", "Pd", "Pd", "Pd", "Pd", "Pd", "Pd", "Pd", "Pd", "Pd", "Pd", "Pd", "Pd"], "cell": [[7.8162, 0.0, 0.0], [0.0, 8.738777, 0.0], [-1.921483, 1.092347, 19.982565]], "positions": [[0.000658, 1.124568, 15.436158], [1.963108, 2.721755, 16.66107], [0.00825, 4.436511, 17.267351], [0.013041, 1.757945, 18.238619], [1.965587, 3.560354, 19.154578], [5.874284, 0.917756, 20.009229], [1.938299, 1.565656, 0.870133], [3.889531, 3.345704, 1.787561], [3.890393, 0.690565, 2.753695], [1.919943, 2.390092, 3.381677], [1.9491, 8.615153, 4.588281], [1.947678, 2.912888, 14.200532], [3.90512, 4.622865, 13.614204], [-0.00535, 1.957858, 12.637969], [1.950238, 3.757564, 11.697764], [1.954288, 1.120099, 10.914971], [-0.007299, 2.887575, 9.991872], [1.957287, 4.646835, 9.047405], [1.940239, 1.982192, 8.300836], [3.898734, 3.764471, 7.349216], [-0.010458, 1.080457, 6.371787], [1.893163, 2.84528, 5.825537], [1.953703, 5.492411, 15.447571], [3.918065, 7.089049, 16.691149], [1.963141, 8.803761, 17.253451], [1.963338, 6.137379, 18.264185], [3.907722, 7.931143, 19.187883], [0.017929, 5.302436, 20.023571], [3.888524, 5.950695, 0.94744], [5.803408, 7.725018, 1.834832], [5.835309, 5.071541, 2.770647], [3.890653, 6.757203, 3.608532], [3.894481, 4.095654, 4.494328], [3.904037, 7.268663, 14.229274], [5.858525, 8.98855, 13.626403], [1.952342, 6.324669, 12.645527], [3.902031, 8.11522, 11.732817], [3.901897, 5.492055, 10.883337], [1.961709, 7.245708, 10.000302], [3.90042, 9.003546, 9.103494], [3.899666, 6.366419, 8.220201], [5.844575, 8.142386, 7.361719], [2.098035, 5.556544, 6.153769], [3.897727, 7.379854, 5.914894], [3.913187, 1.125598, 15.438121], [5.871582, 2.71963, 16.667681], [3.917639, 4.436409, 17.264697], [3.915085, 1.758689, 18.23918], [5.873483, 3.557557, 19.163138], [1.9659, 0.92661, 20.00801], [5.838064, 1.565527, 0.870242], [-0.01899, 3.369036, 1.795404], [-0.017758, 0.692333, 2.700928], [5.859652, 2.389098, 3.381746], [5.839488, 8.613302, 4.588386], [5.859685, 2.911453, 14.204486], [-0.003775, 4.624407, 13.597814], [3.903743, 1.960709, 12.644845], [5.854018, 3.756994, 11.698936], [5.849328, 1.119652, 10.914289], [3.901331, 2.880741, 9.991816], [5.843146, 4.647159, 9.047012], [5.859977, 1.982368, 8.300389], [-0.009519, 3.845576, 7.356079], [3.89785, 1.131945, 6.307366], [5.902245, 2.845236, 5.82507], [5.868399, 5.490236, 15.447223], [0.008505, 7.091078, 16.687442], [5.87074, 8.802555, 17.271018], [5.873044, 6.135418, 18.266688], [0.023309, 7.930877, 19.187333], [3.914298, 5.302408, 20.022348], [-0.019856, 5.953278, 0.900969], [1.975573, 7.725205, 1.834992], [1.946385, 5.072091, 2.770623], [-0.018105, 6.812958, 3.382246], [-0.013129, 4.32005, 4.559501], [-0.004178, 7.267741, 14.222203], [1.951638, 8.989481, 13.629052], [5.854357, 6.324689, 12.645254], [-0.005431, 8.1106, 11.728757], [-0.006611, 5.493517, 10.876322], [5.840441, 7.245552, 10.000242], [-0.007529, 9.000473, 9.133636], [-0.007739, 6.37438, 8.291616], [1.953113, 8.142774, 7.361283], [5.696821, 5.556642, 6.151348], [-0.010235, 7.146776, 5.827971]]}}, {"cell": "Σ5(210) tilt boundary with one Ga", "site": "in place of one Pd, 0.3 Å from site 2, 9 neighbours at 2.37–2.79 Å and the next at 3.26", "energy_from_the_grain_eV": -0.546, "k_mesh": [4, 4, 2], "energy_eV": -611543.2806844218, "stress_GPa": [[2.6404, -0.008, 0.0569], [-0.008, 2.4515, 0.2113], [0.0569, 0.2113, 0.1959]], "total_site_moment_bohr_magnetons": 0.0, "start_made_by": "relaxation in the learned potential PET-OMat", "start_angstrom": {"symbols": ["Pd", "Pd", "Pd", "Pd", "Pd", "Pd", "Pd", "Pd", "Pd", "Pd", "Pd", "Pd", "Pd", "Pd", "Pd", "Pd", "Pd", "Pd", "Pd", "Pd", "Pd", "Pd", "Pd", "Pd", "Pd", "Pd", "Pd", "Pd", "Pd", "Pd", "Pd", "Pd", "Pd", "Pd", "Pd", "Pd", "Pd", "Pd", "Pd", "Pd", "Pd", "Pd", "Pd", "Pd", "Pd", "Pd", "Pd", "Pd", "Pd", "Pd", "Pd", "Pd", "Pd", "Pd", "Pd", "Pd", "Pd", "Pd", "Pd", "Pd", "Pd", "Pd", "Pd", "Pd", "Pd", "Pd", "Pd", "Ga", "Pd", "Pd", "Pd", "Pd", "Pd", "Pd", "Pd", "Pd", "Pd", "Pd", "Pd", "Pd", "Pd", "Pd", "Pd", "Pd", "Pd", "Pd", "Pd", "Pd"], "cell": [[7.8162, 0.0, 0.0], [0.0, 8.738777, 0.0], [-1.921483, 1.092347, 19.982565]], "positions": [[0.003382, 1.18658, 15.414127], [1.977823, 2.74002, 16.677251], [0.006751, 4.479375, 17.218292], [0.008574, 1.821002, 18.233209], [1.963635, 3.619242, 19.157994], [5.877934, 0.971191, 19.965476], [1.932682, 1.626174, 0.867729], [3.882584, 3.431389, 1.792728], [3.889351, 0.767101, 2.720715], [1.933711, 2.487903, 3.36355], [1.93983, 8.683117, 4.566508], [1.959257, 2.892451, 14.219547], [3.905781, 4.604142, 13.599741], [-0.003041, 1.942817, 12.648279], [1.948798, 3.725268, 11.723967], [1.943577, 1.08021, 10.916185], [-0.005259, 2.830393, 10.009591], [1.948264, 4.575998, 9.108107], [1.947497, 1.933609, 8.301677], [3.900908, 3.727278, 7.374022], [-0.009403, 1.051088, 6.380572], [1.944414, 2.76472, 5.809859], [1.951562, 5.515061, 15.454182], [3.915973, 7.13156, 16.659578], [1.88523, 8.792569, 17.171717], [1.947443, 6.181556, 18.214091], [3.918563, 7.971106, 19.132015], [0.010723, 5.342995, 19.999482], [3.880989, 5.997476, 0.859546], [5.841313, 7.796308, 1.760688], [5.842538, 5.140636, 2.734419], [3.891625, 6.865872, 3.356446], [3.894237, 4.314815, 4.570667], [3.905553, 7.242586, 14.212314], [5.865729, 8.96516, 13.628356], [1.924084, 6.307547, 12.675404], [3.904092, 8.083409, 11.733215], [3.903713, 5.45978, 10.908969], [1.94041, 7.198432, 10.025614], [3.902274, 8.940176, 9.120985], [3.901636, 6.308803, 8.300941], [5.854616, 8.094087, 7.377176], [1.944459, 5.423068, 6.374447], [3.897382, 7.135753, 5.805965], [3.911391, 1.108164, 15.442803], [5.853408, 2.738408, 16.677379], [3.915741, 4.476656, 17.273238], [3.91669, 1.781733, 18.230166], [5.87306, 3.619757, 19.157901], [1.960045, 0.971063, 19.964821], [5.84112, 1.628277, 0.859456], [-0.015974, 3.43136, 1.792994], [-0.020648, 0.766876, 2.721299], [5.841625, 2.489217, 3.357622], [5.846678, 8.683393, 4.563502], [5.851467, 2.891947, 14.219773], [-0.002205, 4.607428, 13.629208], [3.905036, 1.931195, 12.649117], [5.859518, 3.725058, 11.724357], [5.863825, 1.080302, 10.916084], [3.903154, 2.82955, 10.013294], [5.855838, 4.576015, 9.108776], [5.855349, 1.933539, 8.300445], [-0.009018, 3.726325, 7.372397], [3.898639, 1.051072, 6.381114], [5.852102, 2.762771, 5.806106], [5.869482, 5.512976, 15.454062], [0.007815, 7.035335, 16.760755], [5.946823, 8.791709, 17.172058], [5.885939, 6.182012, 18.214042], [0.00994, 7.972059, 19.112615], [3.918565, 5.350049, 20.009583], [-0.015471, 5.996878, 0.858816], [1.933715, 7.797809, 1.772903], [1.934875, 5.144145, 2.741745], [-0.023713, 6.865503, 3.354399], [-0.015321, 4.315051, 4.570161], [-0.002264, 7.262918, 14.387476], [1.947255, 8.965641, 13.628736], [5.88569, 6.307287, 12.675761], [-0.003917, 8.081061, 11.777454], [-0.004645, 5.453552, 10.906001], [5.865198, 7.198662, 10.025806], [-0.006154, 8.940119, 9.121183], [-0.007079, 6.306474, 8.294586], [1.945129, 8.094461, 7.37805], [5.852336, 5.422999, 6.37351], [-0.009904, 7.136223, 5.80252]]}, "relaxed_by_dft_angstrom": {"symbols": ["Pd", "Pd", "Pd", "Pd", "Pd", "Pd", "Pd", "Pd", "Pd", "Pd", "Pd", "Pd", "Pd", "Pd", "Pd", "Pd", "Pd", "Pd", "Pd", "Pd", "Pd", "Pd", "Pd", "Pd", "Pd", "Pd", "Pd", "Pd", "Pd", "Pd", "Pd", "Pd", "Pd", "Pd", "Pd", "Pd", "Pd", "Pd", "Pd", "Pd", "Pd", "Pd", "Pd", "Pd", "Pd", "Pd", "Pd", "Pd", "Pd", "Pd", "Pd", "Pd", "Pd", "Pd", "Pd", "Pd", "Pd", "Pd", "Pd", "Pd", "Pd", "Pd", "Pd", "Pd", "Pd", "Pd", "Pd", "Ga", "Pd", "Pd", "Pd", "Pd", "Pd", "Pd", "Pd", "Pd", "Pd", "Pd", "Pd", "Pd", "Pd", "Pd", "Pd", "Pd", "Pd", "Pd", "Pd", "Pd"], "cell": [[7.8162, 0.0, 0.0], [0.0, 8.738777, 0.0], [-1.921483, 1.092347, 19.982565]], "positions": [[0.002966, 1.220086, 15.408874], [1.987535, 2.730996, 16.680253], [0.007605, 4.468303, 17.217302], [0.00852, 1.823961, 18.233124], [1.962939, 3.622651, 19.157747], [5.877159, 0.967581, 19.958585], [1.932383, 1.624957, 0.864492], [3.880707, 3.426511, 1.796976], [3.888844, 0.757087, 2.71811], [1.933261, 2.474302, 3.366052], [1.94159, 8.679532, 4.562897], [1.96402, 2.904478, 14.215964], [3.905733, 4.608242, 13.589117], [-0.003383, 1.938367, 12.656114], [1.945562, 3.718647, 11.717457], [1.941159, 1.071614, 10.92195], [-0.00585, 2.829681, 10.011189], [1.945561, 4.586774, 9.103726], [1.946778, 1.942941, 8.306283], [3.901054, 3.738181, 7.379581], [-0.008708, 1.060436, 6.365532], [1.946815, 2.778205, 5.815938], [1.948592, 5.516607, 15.457594], [3.915997, 7.133177, 16.657457], [1.867275, 8.781109, 17.154621], [1.949541, 6.183103, 18.213485], [3.917929, 7.967516, 19.12702], [0.010551, 5.341371, 19.998069], [3.877448, 5.995336, 0.856078], [5.841011, 7.790638, 1.754858], [5.842748, 5.133235, 2.737038], [3.890469, 6.856777, 3.355586], [3.89535, 4.313428, 4.568926], [3.905094, 7.244304, 14.206551], [5.86701, 8.966975, 13.643238], [1.917286, 6.305345, 12.681999], [3.903727, 8.074885, 11.731174], [3.902821, 5.45368, 10.908924], [1.937482, 7.199019, 10.028568], [3.902306, 8.950196, 9.120673], [3.90137, 6.321052, 8.306738], [5.855743, 8.103856, 7.380726], [1.94503, 5.432928, 6.360775], [3.899658, 7.148875, 5.810956], [3.911177, 1.095406, 15.44539], [5.844635, 2.731069, 16.680605], [3.915267, 4.477816, 17.277479], [3.916854, 1.777483, 18.231713], [5.873008, 3.622886, 19.157774], [1.959378, 0.967443, 19.958017], [5.840391, 1.625539, 0.859016], [-0.013734, 3.426519, 1.796266], [-0.019727, 0.756559, 2.719047], [5.842022, 2.475759, 3.358227], [5.847173, 8.681699, 4.557654], [5.84602, 2.903137, 14.21602], [-0.002523, 4.607925, 13.635937], [3.904483, 1.924472, 12.649283], [5.861535, 3.718914, 11.71769], [5.865379, 1.0717, 10.922203], [3.902632, 2.829742, 10.014273], [5.857801, 4.587053, 9.104317], [5.856217, 1.943284, 8.304817], [-0.008643, 3.7365, 7.375699], [3.899169, 1.059556, 6.3711], [5.852609, 2.776665, 5.811278], [5.871574, 5.512714, 15.457526], [0.008664, 7.001368, 16.773743], [5.96373, 8.780669, 17.155354], [5.88423, 6.182754, 18.212286], [0.009663, 7.968436, 19.099432], [3.918399, 5.346372, 20.017372], [-0.012506, 5.994788, 0.854804], [1.933844, 7.793667, 1.767594], [1.935475, 5.135356, 2.744757], [-0.022645, 6.855988, 3.352093], [-0.014192, 4.311719, 4.566857], [-0.002434, 7.278349, 14.414989], [1.945222, 8.96739, 13.643111], [5.892051, 6.305446, 12.682041], [-0.004304, 8.075657, 11.783756], [-0.004777, 5.448311, 10.910529], [5.867613, 7.19894, 10.028856], [-0.006649, 8.948803, 9.118554], [-0.006734, 6.317661, 8.296567], [1.944552, 8.103995, 7.381389], [5.853082, 5.432045, 6.360907], [-0.009337, 7.148353, 5.804783]]}}, {"cell": "Σ5(210) tilt boundary with one Ga", "site": "interstitial, 9 neighbours at 2.37–2.73 Å and the next at 3.24", "energy_from_the_grain_eV": -0.438, "k_mesh": [4, 4, 2], "energy_eV": -618528.8469306645, "stress_GPa": [[0.9386, -0.0065, 0.0654], [-0.0065, 0.8088, -0.0153], [0.0654, -0.0153, -2.2269]], "total_site_moment_bohr_magnetons": 0.0, "start_made_by": "relaxation in the learned potential PET-OMat", "start_angstrom": {"symbols": ["Pd", "Pd", "Pd", "Pd", "Pd", "Pd", "Pd", "Pd", "Pd", "Pd", "Pd", "Pd", "Pd", "Pd", "Pd", "Pd", "Pd", "Pd", "Pd", "Pd", "Pd", "Pd", "Pd", "Pd", "Pd", "Pd", "Pd", "Pd", "Pd", "Pd", "Pd", "Pd", "Pd", "Pd", "Pd", "Pd", "Pd", "Pd", "Pd", "Pd", "Pd", "Pd", "Pd", "Pd", "Pd", "Pd", "Pd", "Pd", "Pd", "Pd", "Pd", "Pd", "Pd", "Pd", "Pd", "Pd", "Pd", "Pd", "Pd", "Pd", "Pd", "Pd", "Pd", "Pd", "Pd", "Pd", "Pd", "Pd", "Pd", "Pd", "Pd", "Pd", "Pd", "Pd", "Pd", "Pd", "Pd", "Pd", "Pd", "Pd", "Pd", "Pd", "Pd", "Pd", "Pd", "Pd", "Pd", "Pd", "Ga"], "cell": [[7.8162, 0.0, 0.0], [0.0, 8.738777, 0.0], [-1.921483, 1.092347, 19.982565]], "positions": [[-0.01491, 1.052104, 15.441602], [1.963653, 2.803136, 16.667092], [0.011, 4.507744, 17.301784], [0.0324, 1.887013, 18.291103], [1.965244, 3.652397, 19.182746], [5.875212, 1.059053, 20.120549], [1.936981, 1.693619, 0.906592], [3.888355, 3.490137, 1.801917], [3.88994, 0.839933, 2.785709], [1.93821, 2.562006, 3.370503], [1.946784, 8.711933, 4.5884], [1.953501, 2.789741, 14.206462], [3.905474, 4.497531, 13.587764], [0.018533, 1.87946, 12.5896], [1.952677, 3.641011, 11.691448], [1.951749, 1.028753, 10.84305], [-0.002086, 2.784894, 9.966764], [1.949462, 4.534108, 9.087966], [1.948955, 1.912914, 8.261894], [3.90166, 3.719355, 7.354064], [-0.008774, 1.056804, 6.346203], [1.946061, 2.777694, 5.804718], [1.958666, 5.424848, 15.440906], [3.816082, 7.152296, 16.716827], [1.962613, 8.932343, 17.341542], [1.962907, 6.193357, 18.321109], [3.891178, 8.032368, 19.225138], [-0.002049, 5.394738, 20.03224], [3.888679, 6.048492, 0.915735], [5.837466, 7.870662, 1.837111], [5.846849, 5.204061, 2.755488], [3.88988, 6.917733, 3.384611], [3.892967, 4.352393, 4.571382], [3.817328, 7.144737, 14.169303], [5.861245, 8.930755, 13.337301], [1.954279, 6.188153, 12.567755], [3.881272, 8.015934, 11.658291], [3.920829, 5.379632, 10.874671], [1.950379, 7.139646, 9.965844], [3.901071, 8.907413, 9.063477], [3.908878, 6.274046, 8.287839], [5.858084, 8.080143, 7.363482], [1.94577, 5.424591, 6.371762], [3.900043, 7.136409, 5.822504], [3.932785, 1.053013, 15.441127], [5.871451, 2.770364, 16.678637], [3.914574, 4.507039, 17.303071], [3.89626, 1.885984, 18.290347], [5.873945, 3.654159, 19.171322], [1.966166, 1.043106, 20.065852], [5.839783, 1.692955, 0.904012], [-0.01875, 3.489755, 1.803669], [-0.017277, 0.842848, 2.812817], [5.840657, 2.560344, 3.365157], [5.843479, 8.710848, 4.588948], [5.862801, 2.762582, 14.20189], [0.004053, 4.497707, 13.586758], [3.887823, 1.879644, 12.589707], [5.860523, 3.640735, 11.706361], [5.859445, 1.042941, 10.792996], [3.904153, 2.784777, 9.966286], [5.858912, 4.531351, 9.089671], [5.857698, 1.916642, 8.242589], [-0.006199, 3.718039, 7.353724], [3.901069, 1.058038, 6.353619], [5.853761, 2.782981, 5.795795], [5.866817, 5.324676, 15.441426], [0.106693, 7.154384, 16.715876], [5.872078, 8.941947, 17.562879], [5.871738, 6.225048, 18.245372], [0.039929, 8.032516, 19.22512], [3.934323, 5.394667, 20.032335], [-0.020079, 6.059867, 0.885925], [1.9409, 7.870254, 1.837331], [1.933882, 5.204826, 2.754292], [-0.018684, 6.91815, 3.369859], [-0.011015, 4.352531, 4.571872], [0.092561, 7.14334, 14.168522], [1.95461, 8.919154, 13.547717], [5.861523, 6.215704, 12.639707], [0.023556, 8.016063, 11.658948], [-0.016419, 5.380258, 10.874074], [5.860034, 7.148109, 9.992874], [-0.001016, 8.908561, 9.063387], [-0.009816, 6.275018, 8.283106], [1.945488, 8.08205, 7.357556], [5.85477, 5.4251, 6.369258], [-0.008544, 7.135359, 5.810591], [5.865896, 7.84307, 15.453478]]}, "relaxed_by_dft_angstrom": {"symbols": ["Pd", "Pd", "Pd", "Pd", "Pd", "Pd", "Pd", "Pd", "Pd", "Pd", "Pd", "Pd", "Pd", "Pd", "Pd", "Pd", "Pd", "Pd", "Pd", "Pd", "Pd", "Pd", "Pd", "Pd", "Pd", "Pd", "Pd", "Pd", "Pd", "Pd", "Pd", "Pd", "Pd", "Pd", "Pd", "Pd", "Pd", "Pd", "Pd", "Pd", "Pd", "Pd", "Pd", "Pd", "Pd", "Pd", "Pd", "Pd", "Pd", "Pd", "Pd", "Pd", "Pd", "Pd", "Pd", "Pd", "Pd", "Pd", "Pd", "Pd", "Pd", "Pd", "Pd", "Pd", "Pd", "Pd", "Pd", "Pd", "Pd", "Pd", "Pd", "Pd", "Pd", "Pd", "Pd", "Pd", "Pd", "Pd", "Pd", "Pd", "Pd", "Pd", "Pd", "Pd", "Pd", "Pd", "Pd", "Pd", "Ga"], "cell": [[7.8162, 0.0, 0.0], [0.0, 8.738777, 0.0], [-1.921483, 1.092347, 19.982565]], "positions": [[-0.019839, 1.053509, 15.440054], [1.963598, 2.795561, 16.667226], [0.013389, 4.502641, 17.295867], [0.031427, 1.883505, 18.290163], [1.964781, 3.652675, 19.176466], [5.874549, 1.057901, 20.121656], [1.937295, 1.690991, 0.905184], [3.887912, 3.48805, 1.796777], [3.890806, 0.839781, 2.797069], [1.937742, 2.561698, 3.367786], [1.947951, 8.710063, 4.58728], [1.953262, 2.785308, 14.202561], [3.90196, 4.494169, 13.601055], [0.017961, 1.874163, 12.590729], [1.95195, 3.636851, 11.693178], [1.951232, 1.023665, 10.843771], [-0.001742, 2.784382, 9.969313], [1.949569, 4.542341, 9.089372], [1.949035, 1.923436, 8.263969], [3.903528, 3.725199, 7.357298], [-0.006375, 1.055743, 6.335443], [1.947181, 2.779545, 5.807492], [1.958447, 5.431309, 15.442432], [3.82962, 7.151483, 16.715598], [1.962279, 8.925139, 17.336409], [1.963029, 6.19683, 18.312684], [3.890626, 8.034991, 19.224909], [-0.002174, 5.392505, 20.025835], [3.887609, 6.046344, 0.911087], [5.838077, 7.870886, 1.839297], [5.846121, 5.202253, 2.756028], [3.889113, 6.91466, 3.381486], [3.894628, 4.352637, 4.567354], [3.828367, 7.146251, 14.167068], [5.861289, 8.927742, 13.336326], [1.953881, 6.18596, 12.576843], [3.881268, 8.013916, 11.655563], [3.919598, 5.372256, 10.883458], [1.950125, 7.138655, 9.972219], [3.900281, 8.91673, 9.060082], [3.908541, 6.282549, 8.293493], [5.858335, 8.086401, 7.368159], [1.947198, 5.423707, 6.362911], [3.903124, 7.137438, 5.825623], [3.936039, 1.053236, 15.439448], [5.871186, 2.773064, 16.676236], [3.911788, 4.502448, 17.297643], [3.89655, 1.88232, 18.28939], [5.87318, 3.650108, 19.166716], [1.965525, 1.044291, 20.069002], [5.838331, 1.690319, 0.902866], [-0.018125, 3.489587, 1.799125], [-0.01725, 0.84347, 2.824574], [5.841341, 2.562285, 3.361526], [5.844431, 8.710982, 4.589137], [5.861758, 2.769171, 14.197723], [0.006492, 4.494014, 13.600517], [3.887629, 1.874717, 12.590448], [5.860403, 3.633865, 11.706358], [5.859326, 1.036555, 10.793643], [3.903171, 2.784374, 9.969036], [5.858808, 4.540748, 9.090292], [5.858231, 1.927023, 8.246539], [-0.006949, 3.72453, 7.357038], [3.900194, 1.05773, 6.343727], [5.85574, 2.778897, 5.79798], [5.865864, 5.343943, 15.443537], [0.094848, 7.152123, 16.713984], [5.87205, 8.939537, 17.56126], [5.871844, 6.221372, 18.247738], [0.039717, 8.03511, 19.224214], [3.932927, 5.392516, 20.026529], [-0.020335, 6.058174, 0.882123], [1.940038, 7.870768, 1.838949], [1.934849, 5.202067, 2.755576], [-0.018398, 6.914807, 3.367993], [-0.010424, 4.353662, 4.568338], [0.08132, 7.145319, 14.165629], [1.954357, 8.913908, 13.556732], [5.861333, 6.207723, 12.639012], [0.022537, 8.013985, 11.655595], [-0.015941, 5.372656, 10.883199], [5.859726, 7.146651, 9.997945], [-0.0005, 8.917625, 9.059577], [-0.009022, 6.283236, 8.289275], [1.946193, 8.086887, 7.361279], [5.855036, 5.422177, 6.359064], [-0.008268, 7.135881, 5.815463], [5.866729, 7.856913, 15.451557]]}}, {"cell": "clean Σ9(221) tilt boundary", "k_mesh": [4, 4, 2], "energy_eV": -670623.1949823946, "stress_GPa": [[1.4037, -0.0, 0.0], [-0.0, 0.1951, 0.0384], [0.0, 0.0384, -0.5038]], "total_site_moment_bohr_magnetons": 0.0, "start_made_by": "relaxation in the learned potential PET-OMat", "start_angstrom": {"symbols": ["Pd", "Pd", "Pd", "Pd", "Pd", "Pd", "Pd", "Pd", "Pd", "Pd", "Pd", "Pd", "Pd", "Pd", "Pd", "Pd", "Pd", "Pd", "Pd", "Pd", "Pd", "Pd", "Pd", "Pd", "Pd", "Pd", "Pd", "Pd", "Pd", "Pd", "Pd", "Pd", "Pd", "Pd", "Pd", "Pd", "Pd", "Pd", "Pd", "Pd", "Pd", "Pd", "Pd", "Pd", "Pd", "Pd", "Pd", "Pd", "Pd", "Pd", "Pd", "Pd", "Pd", "Pd", "Pd", "Pd", "Pd", "Pd", "Pd", "Pd", "Pd", "Pd", "Pd", "Pd", "Pd", "Pd", "Pd", "Pd", "Pd", "Pd", "Pd", "Pd", "Pd", "Pd", "Pd", "Pd", "Pd", "Pd", "Pd", "Pd", "Pd", "Pd", "Pd", "Pd", "Pd", "Pd", "Pd", "Pd", "Pd", "Pd", "Pd", "Pd", "Pd", "Pd", "Pd", "Pd"], "cell": [[8.290332, -0.0, -0.0], [0.0, 8.290332, -0.0], [-0.0, -0.829033, 21.45435]], "positions": [[0.69527, 4.89909, 16.166344], [2.076992, 0.810396, 17.327598], [0.69527, 3.049759, 17.936848], [2.076992, 5.432188, 18.452861], [0.69527, -0.615009, 19.150473], [2.076992, 1.679706, 19.903802], [0.69527, 4.024888, 20.475578], [2.076992, 6.334565, 21.094363], [0.69527, 1.134048, 0.386601], [2.076992, 3.443725, 1.005386], [0.69527, 5.788907, 1.577162], [2.076992, 8.083622, 2.330491], [0.69527, 2.036425, 3.028103], [2.076992, 4.418855, 3.544117], [0.69527, 6.658217, 4.153366], [2.076992, 2.569524, 5.31462], [2.076992, 7.167087, 15.620691], [0.69527, 1.235042, 15.027738], [2.076992, 3.478372, 14.340976], [0.69527, 5.801239, 13.632337], [2.076992, -0.168265, 13.031997], [0.69527, 2.124905, 12.386437], [2.076992, 4.421318, 11.703993], [0.69527, 6.730437, 11.05559], [2.076992, 0.738176, 10.425375], [0.69527, 3.047296, 9.776971], [2.076992, 5.343708, 9.094527], [0.69527, 7.636878, 8.448967], [2.076992, 1.667375, 7.848627], [0.69527, 3.990242, 7.139988], [2.076992, 6.233572, 6.453226], [0.69527, 0.301526, 5.860273], [3.458714, 4.89909, 16.166344], [4.840436, 0.810396, 17.327598], [3.458714, 3.049759, 17.936848], [4.840436, 5.432188, 18.452861], [3.458714, -0.615009, 19.150473], [4.840436, 1.679706, 19.903802], [3.458714, 4.024888, 20.475578], [4.840436, 6.334565, 21.094363], [3.458714, 1.134048, 0.386601], [4.840436, 3.443725, 1.005386], [3.458714, 5.788907, 1.577162], [4.840436, 8.083622, 2.330491], [3.458714, 2.036425, 3.028103], [4.840436, 4.418855, 3.544117], [3.458714, 6.658217, 4.153366], [4.840436, 2.569524, 5.31462], [4.840436, 7.167087, 15.620691], [3.458714, 1.235042, 15.027738], [4.840436, 3.478372, 14.340976], [3.458714, 5.801239, 13.632337], [4.840436, -0.168265, 13.031997], [3.458714, 2.124905, 12.386437], [4.840436, 4.421318, 11.703993], [3.458714, 6.730437, 11.05559], [4.840436, 0.738176, 10.425375], [3.458714, 3.047296, 9.776971], [4.840436, 5.343708, 9.094527], [3.458714, 7.636878, 8.448967], [4.840436, 1.667375, 7.848627], [3.458714, 3.990242, 7.139988], [4.840436, 6.233572, 6.453226], [3.458714, 0.301526, 5.860273], [6.222158, 4.89909, 16.166344], [7.60388, 0.810396, 17.327598], [6.222158, 3.049759, 17.936848], [7.60388, 5.432188, 18.452861], [6.222158, -0.615009, 19.150473], [7.60388, 1.679706, 19.903802], [6.222158, 4.024888, 20.475578], [7.60388, 6.334565, 21.094363], [6.222158, 1.134048, 0.386601], [7.60388, 3.443725, 1.005386], [6.222158, 5.788907, 1.577162], [7.60388, 8.083622, 2.330491], [6.222158, 2.036425, 3.028103], [7.60388, 4.418855, 3.544117], [6.222158, 6.658217, 4.153366], [7.60388, 2.569524, 5.31462], [7.60388, 7.167087, 15.620691], [6.222158, 1.235042, 15.027738], [7.60388, 3.478372, 14.340976], [6.222158, 5.801239, 13.632337], [7.60388, -0.168265, 13.031997], [6.222158, 2.124905, 12.386437], [7.60388, 4.421318, 11.703993], [6.222158, 6.730437, 11.05559], [7.60388, 0.738176, 10.425375], [6.222158, 3.047296, 9.776971], [7.60388, 5.343708, 9.094527], [6.222158, 7.636878, 8.448967], [7.60388, 1.667375, 7.848627], [6.222158, 3.990242, 7.139988], [7.60388, 6.233572, 6.453226], [6.222158, 0.301526, 5.860273]]}, "relaxed_by_dft_angstrom": {"symbols": ["Pd", "Pd", "Pd", "Pd", "Pd", "Pd", "Pd", "Pd", "Pd", "Pd", "Pd", "Pd", "Pd", "Pd", "Pd", "Pd", "Pd", "Pd", "Pd", "Pd", "Pd", "Pd", "Pd", "Pd", "Pd", "Pd", "Pd", "Pd", "Pd", "Pd", "Pd", "Pd", "Pd", "Pd", "Pd", "Pd", "Pd", "Pd", "Pd", "Pd", "Pd", "Pd", "Pd", "Pd", "Pd", "Pd", "Pd", "Pd", "Pd", "Pd", "Pd", "Pd", "Pd", "Pd", "Pd", "Pd", "Pd", "Pd", "Pd", "Pd", "Pd", "Pd", "Pd", "Pd", "Pd", "Pd", "Pd", "Pd", "Pd", "Pd", "Pd", "Pd", "Pd", "Pd", "Pd", "Pd", "Pd", "Pd", "Pd", "Pd", "Pd", "Pd", "Pd", "Pd", "Pd", "Pd", "Pd", "Pd", "Pd", "Pd", "Pd", "Pd", "Pd", "Pd", "Pd", "Pd"], "cell": [[8.290332, 0.0, 0.0], [0.0, 8.290332, 0.0], [0.0, -0.829033, 21.45435]], "positions": [[0.69527, 4.89909, 16.166344], [2.076992, 0.810396, 17.327598], [0.69527, 3.049759, 17.936848], [2.076992, 5.432188, 18.452861], [0.69527, -0.615009, 19.150473], [2.076992, 1.679706, 19.903802], [0.69527, 4.024888, 20.475578], [2.076992, 6.334565, 21.094363], [0.69527, 1.134048, 0.386601], [2.076992, 3.443725, 1.005386], [0.69527, 5.788907, 1.577162], [2.076992, 8.083622, 2.330491], [0.69527, 2.036425, 3.028103], [2.076992, 4.418855, 3.544117], [0.69527, 6.658217, 4.153366], [2.076992, 2.569524, 5.31462], [2.076992, 7.167087, 15.620691], [0.69527, 1.235042, 15.027738], [2.076992, 3.478372, 14.340976], [0.69527, 5.801239, 13.632337], [2.076992, -0.168265, 13.031997], [0.69527, 2.124905, 12.386437], [2.076992, 4.421318, 11.703993], [0.69527, 6.730437, 11.05559], [2.076992, 0.738176, 10.425375], [0.69527, 3.047296, 9.776971], [2.076992, 5.343708, 9.094527], [0.69527, 7.636878, 8.448967], [2.076992, 1.667375, 7.848627], [0.69527, 3.990242, 7.139988], [2.076992, 6.233572, 6.453226], [0.69527, 0.301526, 5.860273], [3.458714, 4.89909, 16.166344], [4.840436, 0.810396, 17.327598], [3.458714, 3.049759, 17.936848], [4.840436, 5.432188, 18.452861], [3.458714, -0.615009, 19.150473], [4.840436, 1.679706, 19.903802], [3.458714, 4.024888, 20.475578], [4.840436, 6.334565, 21.094363], [3.458714, 1.134048, 0.386601], [4.840436, 3.443725, 1.005386], [3.458714, 5.788907, 1.577162], [4.840436, 8.083622, 2.330491], [3.458714, 2.036425, 3.028103], [4.840436, 4.418855, 3.544117], [3.458714, 6.658217, 4.153366], [4.840436, 2.569524, 5.31462], [4.840436, 7.167087, 15.620691], [3.458714, 1.235042, 15.027738], [4.840436, 3.478372, 14.340976], [3.458714, 5.801239, 13.632337], [4.840436, -0.168265, 13.031997], [3.458714, 2.124905, 12.386437], [4.840436, 4.421318, 11.703993], [3.458714, 6.730437, 11.05559], [4.840436, 0.738176, 10.425375], [3.458714, 3.047296, 9.776971], [4.840436, 5.343708, 9.094527], [3.458714, 7.636878, 8.448967], [4.840436, 1.667375, 7.848627], [3.458714, 3.990242, 7.139988], [4.840436, 6.233572, 6.453226], [3.458714, 0.301526, 5.860273], [6.222158, 4.89909, 16.166344], [7.60388, 0.810396, 17.327598], [6.222158, 3.049759, 17.936848], [7.60388, 5.432188, 18.452861], [6.222158, -0.615009, 19.150473], [7.60388, 1.679706, 19.903802], [6.222158, 4.024888, 20.475578], [7.60388, 6.334565, 21.094363], [6.222158, 1.134048, 0.386601], [7.60388, 3.443725, 1.005386], [6.222158, 5.788907, 1.577162], [7.60388, 8.083622, 2.330491], [6.222158, 2.036425, 3.028103], [7.60388, 4.418855, 3.544117], [6.222158, 6.658217, 4.153366], [7.60388, 2.569524, 5.31462], [7.60388, 7.167087, 15.620691], [6.222158, 1.235042, 15.027738], [7.60388, 3.478372, 14.340976], [6.222158, 5.801239, 13.632337], [7.60388, -0.168265, 13.031997], [6.222158, 2.124905, 12.386437], [7.60388, 4.421318, 11.703993], [6.222158, 6.730437, 11.05559], [7.60388, 0.738176, 10.425375], [6.222158, 3.047296, 9.776971], [7.60388, 5.343708, 9.094527], [6.222158, 7.636878, 8.448967], [7.60388, 1.667375, 7.848627], [6.222158, 3.990242, 7.139988], [7.60388, 6.233572, 6.453226], [6.222158, 0.301526, 5.860273]]}}, {"cell": "Σ9(221) tilt boundary with one Ga", "site": "in place of one Pd, 0.1 Å from site 1, with like sites only 2.76 Å apart, 10 neighbours at 2.46–2.77 Å and the next at 3.82", "energy_from_the_grain_eV": -0.333, "k_mesh": [4, 4, 2], "energy_eV": -667430.2033937379, "stress_GPa": [[1.4391, -0.0, 0.0], [-0.0, 0.5367, -0.0196], [0.0, -0.0196, 0.092]], "total_site_moment_bohr_magnetons": 0.0, "start_made_by": "relaxation in the learned potential PET-OMat", "start_angstrom": {"symbols": ["Ga", "Pd", "Pd", "Pd", "Pd", "Pd", "Pd", "Pd", "Pd", "Pd", "Pd", "Pd", "Pd", "Pd", "Pd", "Pd", "Pd", "Pd", "Pd", "Pd", "Pd", "Pd", "Pd", "Pd", "Pd", "Pd", "Pd", "Pd", "Pd", "Pd", "Pd", "Pd", "Pd", "Pd", "Pd", "Pd", "Pd", "Pd", "Pd", "Pd", "Pd", "Pd", "Pd", "Pd", "Pd", "Pd", "Pd", "Pd", "Pd", "Pd", "Pd", "Pd", "Pd", "Pd", "Pd", "Pd", "Pd", "Pd", "Pd", "Pd", "Pd", "Pd", "Pd", "Pd", "Pd", "Pd", "Pd", "Pd", "Pd", "Pd", "Pd", "Pd", "Pd", "Pd", "Pd", "Pd", "Pd", "Pd", "Pd", "Pd", "Pd", "Pd", "Pd", "Pd", "Pd", "Pd", "Pd", "Pd", "Pd", "Pd", "Pd", "Pd", "Pd", "Pd", "Pd", "Pd"], "cell": [[8.290332, 0.0, 0.0], [0.0, 8.290332, 0.0], [0.0, -0.829033, 21.45435]], "positions": [[0.696214, 4.95549, 16.149011], [2.085393, 0.834135, 17.337671], [0.696214, 3.112762, 17.788651], [2.071529, 5.480848, 18.369259], [0.696214, -0.586528, 19.152126], [2.066551, 1.714365, 19.896436], [0.696214, 4.054541, 20.402899], [2.075234, 6.347179, 21.077225], [0.696214, 1.148183, 0.380318], [2.075592, 3.46872, 0.987601], [0.696214, 5.802918, 1.557289], [2.07607, 8.095913, 2.32964], [0.696214, 2.054599, 3.01695], [2.077357, 4.428821, 3.535697], [0.696214, 6.665781, 4.152873], [2.074916, 2.575925, 5.316051], [2.070241, 7.115126, 15.70053], [0.696214, 1.17714, 15.048319], [2.053789, 3.461582, 14.410709], [0.696214, 5.773199, 13.698134], [2.077813, -0.197226, 13.063533], [0.696214, 2.106217, 12.426598], [2.076123, 4.407856, 11.740092], [0.696214, 6.715459, 11.082824], [2.075211, 0.726395, 10.442207], [0.696214, 3.039689, 9.806057], [2.076556, 5.337249, 9.112806], [0.696214, 7.63185, 8.461515], [2.076329, 1.667311, 7.859934], [0.696214, 3.988646, 7.155484], [2.076908, 6.234013, 6.460583], [0.696214, 0.302673, 5.870949], [3.458917, 4.857484, 16.153042], [4.84138, 0.82651, 17.3317], [3.465606, 3.061074, 17.962932], [4.84138, 5.463832, 18.433971], [3.459083, -0.590052, 19.158601], [4.84138, 1.701958, 19.922122], [3.45853, 4.059878, 20.466827], [4.84138, 6.35908, 21.095759], [3.456168, 1.151355, 0.39142], [4.84138, 3.465314, 1.011612], [3.459651, 5.808889, 1.575037], [4.84138, 8.100363, 2.336423], [3.457688, 2.053021, 3.02716], [4.84138, 4.433113, 3.549569], [3.457164, 6.669818, 4.156596], [4.84138, 2.573465, 5.316259], [4.84138, 7.149386, 15.648739], [3.462023, 1.217669, 15.028885], [4.84138, 3.467703, 14.326323], [3.462723, 5.794509, 13.646098], [4.84138, -0.175728, 13.039816], [3.455648, 2.111493, 12.39289], [4.84138, 4.41452, 11.706243], [3.458543, 6.722455, 11.065812], [4.84138, 0.728837, 10.425643], [3.457709, 3.041335, 9.788367], [4.84138, 5.340046, 9.099972], [3.458404, 7.63309, 8.455844], [4.84138, 1.668154, 7.853468], [3.45844, 3.990217, 7.147115], [4.84138, 6.234407, 6.455749], [3.458641, 0.306516, 5.869245], [6.223843, 4.857484, 16.153042], [7.597367, 0.834135, 17.337671], [6.217154, 3.061074, 17.962932], [7.611231, 5.480848, 18.369259], [6.223677, -0.590052, 19.158601], [7.616209, 1.714365, 19.896436], [6.22423, 4.059878, 20.466827], [7.607526, 6.347179, 21.077225], [6.226591, 1.151355, 0.39142], [7.607168, 3.46872, 0.987601], [6.223109, 5.808889, 1.575037], [7.60669, 8.095913, 2.32964], [6.225072, 2.053021, 3.02716], [7.605403, 4.428821, 3.535697], [6.225596, 6.669818, 4.156596], [7.607844, 2.575925, 5.316051], [7.612519, 7.115126, 15.70053], [6.220737, 1.217669, 15.028885], [7.628971, 3.461582, 14.410709], [6.220037, 5.794509, 13.646098], [7.604947, -0.197226, 13.063533], [6.227111, 2.111493, 12.39289], [7.606636, 4.407856, 11.740092], [6.224217, 6.722455, 11.065812], [7.607549, 0.726395, 10.442207], [6.225051, 3.041335, 9.788367], [7.606204, 5.337249, 9.112806], [6.224356, 7.63309, 8.455844], [7.606431, 1.667311, 7.859934], [6.22432, 3.990217, 7.147115], [7.605852, 6.234013, 6.460583], [6.224119, 0.306516, 5.869245]]}, "relaxed_by_dft_angstrom": {"symbols": ["Ga", "Pd", "Pd", "Pd", "Pd", "Pd", "Pd", "Pd", "Pd", "Pd", "Pd", "Pd", "Pd", "Pd", "Pd", "Pd", "Pd", "Pd", "Pd", "Pd", "Pd", "Pd", "Pd", "Pd", "Pd", "Pd", "Pd", "Pd", "Pd", "Pd", "Pd", "Pd", "Pd", "Pd", "Pd", "Pd", "Pd", "Pd", "Pd", "Pd", "Pd", "Pd", "Pd", "Pd", "Pd", "Pd", "Pd", "Pd", "Pd", "Pd", "Pd", "Pd", "Pd", "Pd", "Pd", "Pd", "Pd", "Pd", "Pd", "Pd", "Pd", "Pd", "Pd", "Pd", "Pd", "Pd", "Pd", "Pd", "Pd", "Pd", "Pd", "Pd", "Pd", "Pd", "Pd", "Pd", "Pd", "Pd", "Pd", "Pd", "Pd", "Pd", "Pd", "Pd", "Pd", "Pd", "Pd", "Pd", "Pd", "Pd", "Pd", "Pd", "Pd", "Pd", "Pd", "Pd"], "cell": [[8.290332, 0.0, 0.0], [0.0, 8.290332, 0.0], [0.0, -0.829033, 21.45435]], "positions": [[0.696214, 4.9756, 16.143197], [2.086942, 0.816701, 17.343523], [0.696214, 3.110274, 17.739818], [2.067088, 5.47028, 18.358059], [0.696214, -0.598588, 19.153692], [2.063998, 1.713883, 19.89267], [0.696214, 4.048511, 20.386371], [2.075263, 6.341567, 21.078194], [0.696214, 1.148445, 0.372169], [2.074516, 3.469852, 0.987362], [0.696214, 5.803054, 1.549872], [2.076571, 8.104014, 2.320847], [0.696214, 2.06329, 3.020877], [2.076863, 4.438182, 3.537878], [0.696214, 6.683818, 4.143943], [2.074949, 2.580236, 5.319619], [2.071751, 7.111636, 15.6902], [0.696214, 1.167894, 15.058926], [2.051362, 3.462843, 14.436364], [0.696214, 5.765042, 13.700623], [2.076761, -0.198582, 13.062986], [0.696214, 2.110302, 12.445553], [2.075108, 4.404218, 11.750634], [0.696214, 6.707944, 11.077949], [2.075265, 0.727869, 10.457527], [0.696214, 3.0375, 9.812472], [2.076158, 5.332128, 9.110723], [0.696214, 7.628624, 8.466495], [2.075277, 1.66383, 7.868999], [0.696214, 3.986155, 7.161388], [2.076033, 6.234067, 6.451337], [0.696214, 0.307188, 5.879385], [3.466934, 4.871156, 16.154419], [4.84138, 0.805049, 17.338214], [3.465144, 3.051103, 17.951375], [4.84138, 5.450197, 18.441458], [3.45832, -0.600384, 19.164619], [4.84138, 1.702563, 19.920753], [3.455167, 4.055794, 20.460008], [4.84138, 6.356299, 21.101226], [3.457966, 1.155154, 0.387929], [4.84138, 3.470737, 1.01439], [3.45914, 5.809906, 1.571843], [4.84138, 8.108665, 2.334558], [3.457646, 2.062571, 3.031921], [4.84138, 4.443594, 3.553309], [3.456503, 6.687509, 4.149612], [4.84138, 2.577402, 5.319237], [4.84138, 7.156788, 15.622984], [3.463156, 1.221601, 15.035], [4.84138, 3.476862, 14.325567], [3.462565, 5.794734, 13.638209], [4.84138, -0.174626, 13.0295], [3.453775, 2.11819, 12.40496], [4.84138, 4.415047, 11.706805], [3.458086, 6.715825, 11.056506], [4.84138, 0.731448, 10.435225], [3.45688, 3.039065, 9.789325], [4.84138, 5.334981, 9.092761], [3.457807, 7.629245, 8.458795], [4.84138, 1.665405, 7.860679], [3.457887, 3.989144, 7.150574], [4.84138, 6.234552, 6.445851], [3.458828, 0.310407, 5.877886], [6.215826, 4.871156, 16.154419], [7.595818, 0.816701, 17.343523], [6.217616, 3.051103, 17.951375], [7.615672, 5.47028, 18.358059], [6.22444, -0.600384, 19.164619], [7.618762, 1.713883, 19.89267], [6.227593, 4.055794, 20.460008], [7.607497, 6.341567, 21.078194], [6.224794, 1.155154, 0.387929], [7.608244, 3.469852, 0.987362], [6.22362, 5.809906, 1.571843], [7.606189, 8.104014, 2.320847], [6.225114, 2.062571, 3.031921], [7.605897, 4.438182, 3.537878], [6.226256, 6.687509, 4.149612], [7.607811, 2.580236, 5.319619], [7.611009, 7.111636, 15.6902], [6.219604, 1.221601, 15.035], [7.631398, 3.462843, 14.436364], [6.220195, 5.794734, 13.638209], [7.605999, -0.198582, 13.062986], [6.228985, 2.11819, 12.40496], [7.607652, 4.404218, 11.750634], [6.224674, 6.715825, 11.056506], [7.607495, 0.727869, 10.457527], [6.22588, 3.039065, 9.789325], [7.606602, 5.332128, 9.110723], [6.224953, 7.629245, 8.458795], [7.607483, 1.66383, 7.868999], [6.224873, 3.989144, 7.150574], [7.606727, 6.234067, 6.451337], [6.223932, 0.310407, 5.877886]]}}, {"cell": "Σ9(221) tilt boundary with one Ga", "site": "in place of one Pd, 0.1 Å from site 2, with like sites only 2.76 Å apart, 10 neighbours at 2.46–2.84 Å and the next at 3.57", "energy_from_the_grain_eV": -0.1, "k_mesh": [4, 4, 2], "energy_eV": -667429.978586158, "stress_GPa": [[1.472, -0.0, 0.0], [-0.0, 0.5928, -0.1737], [0.0, -0.1737, -0.3958]], "total_site_moment_bohr_magnetons": 0.0, "start_made_by": "relaxation in the learned potential PET-OMat", "start_angstrom": {"symbols": ["Pd", "Pd", "Pd", "Pd", "Pd", "Pd", "Pd", "Pd", "Pd", "Pd", "Pd", "Pd", "Pd", "Pd", "Pd", "Pd", "Pd", "Pd", "Pd", "Pd", "Pd", "Pd", "Pd", "Pd", "Pd", "Pd", "Pd", "Pd", "Pd", "Pd", "Pd", "Pd", "Pd", "Pd", "Pd", "Pd", "Pd", "Pd", "Pd", "Pd", "Pd", "Pd", "Pd", "Pd", "Pd", "Pd", "Pd", "Pd", "Pd", "Pd", "Pd", "Pd", "Pd", "Pd", "Pd", "Pd", "Pd", "Pd", "Pd", "Pd", "Pd", "Pd", "Pd", "Pd", "Pd", "Pd", "Pd", "Pd", "Pd", "Pd", "Pd", "Pd", "Pd", "Pd", "Pd", "Pd", "Pd", "Ga", "Pd", "Pd", "Pd", "Pd", "Pd", "Pd", "Pd", "Pd", "Pd", "Pd", "Pd", "Pd", "Pd", "Pd", "Pd", "Pd", "Pd", "Pd"], "cell": [[8.290332, 0.0, 0.0], [0.0, 8.290332, 0.0], [0.0, -0.829033, 21.45435]], "positions": [[0.693866, 4.898513, 16.175767], [2.075544, 0.79917, 17.335457], [0.694653, 3.03732, 17.945486], [2.076806, 5.415976, 18.46108], [0.694856, -0.631518, 19.160568], [2.078299, 1.653517, 19.90919], [0.693628, 3.996939, 20.491946], [2.079503, 6.3124, 21.097225], [0.695889, 1.108717, 0.412936], [2.081641, 3.404929, 1.002083], [0.689073, 5.762022, 1.583572], [2.080976, 8.03721, 2.352177], [0.697401, 2.003319, 3.069076], [2.043374, 4.372453, 3.517622], [0.680628, 6.567748, 4.17588], [2.087763, 2.607929, 5.351501], [2.077479, 7.167891, 15.624021], [0.695457, 1.245956, 15.036305], [2.077032, 3.488944, 14.34238], [0.696051, 5.813861, 13.636563], [2.07754, -0.148982, 13.041414], [0.69546, 2.143544, 12.384202], [2.076616, 4.441441, 11.706753], [0.695507, 6.762721, 11.063362], [2.07759, 0.764838, 10.427502], [0.693669, 3.071383, 9.768259], [2.077143, 5.385807, 9.114045], [0.695955, 7.689856, 8.438389], [2.079614, 1.68747, 7.844109], [0.699966, 4.04238, 7.157027], [2.076594, 6.286233, 6.475038], [0.676172, 0.354844, 5.781931], [3.459658, 4.898836, 16.17312], [4.843773, 0.79917, 17.335457], [3.459658, 3.03659, 17.936382], [4.84251, 5.415976, 18.46108], [3.459658, -0.632797, 19.148466], [4.841017, 1.653517, 19.90919], [3.459658, 4.000136, 20.473326], [4.839814, 6.3124, 21.097225], [3.459658, 1.098416, 0.399619], [4.837675, 3.404929, 1.002083], [3.459658, 5.749971, 1.575174], [4.83834, 8.03721, 2.352177], [3.459658, 2.000875, 3.056715], [4.875942, 4.372453, 3.517622], [3.459658, 6.58248, 4.167892], [4.831553, 2.607929, 5.351501], [4.841837, 7.167891, 15.624021], [3.459658, 1.246559, 15.039835], [4.842285, 3.488944, 14.34238], [3.459658, 5.813361, 13.638831], [4.841776, -0.148982, 13.041414], [3.459658, 2.14243, 12.390629], [4.8427, 4.441441, 11.706753], [3.459658, 6.759471, 11.070782], [4.841726, 0.764838, 10.427502], [3.459658, 3.07317, 9.780575], [4.842173, 5.385807, 9.114045], [3.459658, 7.673852, 8.453847], [4.839702, 1.68747, 7.844109], [3.459658, 4.036686, 7.165404], [4.842722, 6.286233, 6.475038], [3.459658, 0.314107, 5.819168], [6.22545, 4.898513, 16.175767], [7.604824, 0.796179, 17.336657], [6.224663, 3.03732, 17.945486], [7.604824, 5.411612, 18.471814], [6.22446, -0.631518, 19.160568], [7.604824, 1.657201, 19.921005], [6.225688, 3.996939, 20.491946], [7.604824, 6.320523, 21.1099], [6.223427, 1.108717, 0.412936], [7.604824, 3.416719, 1.073175], [6.230243, 5.762022, 1.583572], [7.604824, 8.056335, 2.370388], [6.221915, 2.003319, 3.069076], [7.604824, 4.443903, 3.451666], [6.238688, 6.567748, 4.17588], [7.604824, 2.755535, 5.25376], [7.604824, 7.170449, 15.618553], [6.223859, 1.245956, 15.036305], [7.604824, 3.489605, 14.33968], [6.223265, 5.813861, 13.636563], [7.604824, -0.1479, 13.035022], [6.223856, 2.143544, 12.384202], [7.604824, 4.443173, 11.702585], [6.223809, 6.762721, 11.063362], [7.604824, 0.767969, 10.415216], [6.225647, 3.071383, 9.768259], [7.604824, 5.387584, 9.109514], [6.223361, 7.689856, 8.438389], [7.604824, 1.711327, 7.797465], [6.21935, 4.04238, 7.157027], [7.604824, 6.303474, 6.493141], [6.243144, 0.354844, 5.781931]]}, "relaxed_by_dft_angstrom": {"symbols": ["Pd", "Pd", "Pd", "Pd", "Pd", "Pd", "Pd", "Pd", "Pd", "Pd", "Pd", "Pd", "Pd", "Pd", "Pd", "Pd", "Pd", "Pd", "Pd", "Pd", "Pd", "Pd", "Pd", "Pd", "Pd", "Pd", "Pd", "Pd", "Pd", "Pd", "Pd", "Pd", "Pd", "Pd", "Pd", "Pd", "Pd", "Pd", "Pd", "Pd", "Pd", "Pd", "Pd", "Pd", "Pd", "Pd", "Pd", "Pd", "Pd", "Pd", "Pd", "Pd", "Pd", "Pd", "Pd", "Pd", "Pd", "Pd", "Pd", "Pd", "Pd", "Pd", "Pd", "Pd", "Pd", "Pd", "Pd", "Pd", "Pd", "Pd", "Pd", "Pd", "Pd", "Pd", "Pd", "Pd", "Pd", "Ga", "Pd", "Pd", "Pd", "Pd", "Pd", "Pd", "Pd", "Pd", "Pd", "Pd", "Pd", "Pd", "Pd", "Pd", "Pd", "Pd", "Pd", "Pd"], "cell": [[8.290332, 0.0, 0.0], [0.0, 8.290332, 0.0], [0.0, -0.829033, 21.45435]], "positions": [[0.692831, 4.905066, 16.179049], [2.075806, 0.780027, 17.339733], [0.695509, 3.025702, 17.93754], [2.077162, 5.403695, 18.462573], [0.694394, -0.640895, 19.16468], [2.078257, 1.650627, 19.91089], [0.692455, 3.98993, 20.491817], [2.079294, 6.306695, 21.099222], [0.695271, 1.10944, 0.409202], [2.082689, 3.40175, 1.007367], [0.688831, 5.758567, 1.582787], [2.079817, 8.039523, 2.346442], [0.698164, 2.006609, 3.074599], [2.040636, 4.375624, 3.520228], [0.679655, 6.574698, 4.172613], [2.089319, 2.607296, 5.354588], [2.077624, 7.167217, 15.610002], [0.695334, 1.245386, 15.043213], [2.07662, 3.491588, 14.348116], [0.696052, 5.814853, 13.630223], [2.077253, -0.147028, 13.035809], [0.695157, 2.148732, 12.391904], [2.076363, 4.441574, 11.710321], [0.694958, 6.760288, 11.050596], [2.078224, 0.769816, 10.436779], [0.694028, 3.073011, 9.766789], [2.077546, 5.383566, 9.109567], [0.695199, 7.694242, 8.438968], [2.078799, 1.687705, 7.847601], [0.701732, 4.046599, 7.155451], [2.078216, 6.287945, 6.472651], [0.672216, 0.364223, 5.782483], [3.459658, 4.90371, 16.175725], [4.84351, 0.780027, 17.339733], [3.459658, 3.025741, 17.92968], [4.842154, 5.403695, 18.462573], [3.459658, -0.641635, 19.150629], [4.841059, 1.650627, 19.91089], [3.459658, 3.992893, 20.472171], [4.840022, 6.306695, 21.099222], [3.459658, 1.098205, 0.395327], [4.836627, 3.40175, 1.007367], [3.459658, 5.74655, 1.573794], [4.839499, 8.039523, 2.346442], [3.459658, 2.002111, 3.062197], [4.87868, 4.375624, 3.520228], [3.459658, 6.597504, 4.1633], [4.829997, 2.607296, 5.354588], [4.841692, 7.167217, 15.610002], [3.459658, 1.247444, 15.04761], [4.842696, 3.491588, 14.348116], [3.459658, 5.813653, 13.633965], [4.842063, -0.147028, 13.035809], [3.459658, 2.1466, 12.39959], [4.842953, 4.441574, 11.710321], [3.459658, 6.755739, 11.063357], [4.841092, 0.769816, 10.436779], [3.459658, 3.073696, 9.780138], [4.84177, 5.383566, 9.109567], [3.459658, 7.673647, 8.460709], [4.840517, 1.687705, 7.847601], [3.459658, 4.033647, 7.166556], [4.8411, 6.287945, 6.472651], [3.459658, 0.315425, 5.831459], [6.226485, 4.905066, 16.179049], [7.604824, 0.777303, 17.340869], [6.223807, 3.025702, 17.93754], [7.604824, 5.395559, 18.477287], [6.224922, -0.640895, 19.16468], [7.604824, 1.656317, 19.922511], [6.226861, 3.98993, 20.491817], [7.604824, 6.317883, 21.117138], [6.224045, 1.10944, 0.409202], [7.604824, 3.413943, 1.082792], [6.230485, 5.758567, 1.582787], [7.604824, 8.063304, 2.368642], [6.221152, 2.006609, 3.074599], [7.604824, 4.461283, 3.433852], [6.239661, 6.574698, 4.172613], [7.604824, 2.792301, 5.244304], [7.604824, 7.170132, 15.604455], [6.223982, 1.245386, 15.043213], [7.604824, 3.49203, 14.344898], [6.223264, 5.814853, 13.630223], [7.604824, -0.1463, 13.02926], [6.224159, 2.148732, 12.391904], [7.604824, 4.444024, 11.704688], [6.224358, 6.760288, 11.050596], [7.604824, 0.77459, 10.423077], [6.225288, 3.073011, 9.766789], [7.604824, 5.386872, 9.100795], [6.224117, 7.694242, 8.438968], [7.604824, 1.722047, 7.798985], [6.217584, 4.046599, 7.155451], [7.604824, 6.31313, 6.487672], [6.2471, 0.364223, 5.782483]]}}, {"cell": "Σ9(221) tilt boundary with one Ga", "site": "in place of one Pd, 0.1 Å from site 3, with like sites only 2.76 Å apart, 10 neighbours at 2.47–2.82 Å and the next at 3.53", "energy_from_the_grain_eV": -0.07, "k_mesh": [4, 4, 2], "energy_eV": -667429.9483630226, "stress_GPa": [[1.4704, -0.0, 0.0], [-0.0, 0.5231, 0.3699], [0.0, 0.3699, -0.4027]], "total_site_moment_bohr_magnetons": 0.0, "start_made_by": "relaxation in the learned potential PET-OMat", "start_angstrom": {"symbols": ["Pd", "Pd", "Pd", "Pd", "Pd", "Pd", "Pd", "Pd", "Pd", "Pd", "Pd", "Pd", "Pd", "Pd", "Pd", "Pd", "Pd", "Pd", "Pd", "Pd", "Pd", "Pd", "Pd", "Pd", "Pd", "Pd", "Pd", "Pd", "Pd", "Pd", "Pd", "Pd", "Pd", "Pd", "Pd", "Pd", "Pd", "Pd", "Pd", "Pd", "Pd", "Pd", "Pd", "Pd", "Pd", "Pd", "Pd", "Pd", "Pd", "Pd", "Pd", "Pd", "Pd", "Pd", "Pd", "Pd", "Pd", "Pd", "Pd", "Pd", "Pd", "Pd", "Pd", "Pd", "Pd", "Pd", "Pd", "Pd", "Pd", "Pd", "Pd", "Pd", "Pd", "Pd", "Pd", "Pd", "Pd", "Pd", "Pd", "Pd", "Ga", "Pd", "Pd", "Pd", "Pd", "Pd", "Pd", "Pd", "Pd", "Pd", "Pd", "Pd", "Pd", "Pd", "Pd", "Pd"], "cell": [[8.290332, 0.0, 0.0], [0.0, 8.290332, 0.0], [0.0, -0.829033, 21.45435]], "positions": [[0.677288, 5.012179, 16.192996], [2.087458, 0.767157, 17.368711], [0.675543, 2.998288, 17.855673], [2.077009, 5.379842, 18.482551], [0.700037, -0.668271, 19.175039], [2.079573, 1.658929, 19.897937], [0.696993, 3.967445, 20.4651], [2.077557, 6.291024, 21.117382], [0.693905, 1.109155, 0.382164], [2.077947, 3.413934, 1.007601], [0.695843, 5.755495, 1.583286], [2.07615, 8.060303, 2.335882], [0.69538, 2.014898, 3.032808], [2.078099, 4.404458, 3.544013], [0.694604, 6.641462, 4.16438], [2.076228, 2.575672, 5.321977], [2.041366, 7.2265, 15.580043], [0.698202, 1.289941, 15.071616], [2.080627, 3.545218, 14.363179], [0.689036, 5.841138, 13.630774], [2.081633, -0.114215, 13.0276], [0.696473, 2.16637, 12.413171], [2.079721, 4.453913, 11.704532], [0.693601, 6.768264, 11.067985], [2.077707, 0.776048, 10.432726], [0.695719, 3.073087, 9.784115], [2.076827, 5.368714, 9.099313], [0.695164, 7.664196, 8.461452], [2.076761, 1.686902, 7.850801], [0.695589, 4.009626, 7.144046], [2.077171, 6.253933, 6.46747], [0.696203, 0.307859, 5.857896], [3.459658, 4.993546, 16.183871], [4.831858, 0.767157, 17.368711], [3.459658, 3.038757, 17.890242], [4.842307, 5.379842, 18.482551], [3.459658, -0.66158, 19.181533], [4.839743, 1.658929, 19.897937], [3.459658, 3.98336, 20.479221], [4.841759, 6.291024, 21.117382], [3.459658, 1.106564, 0.393173], [4.841369, 3.413934, 1.007601], [3.459658, 5.759442, 1.59015], [4.843166, 8.060303, 2.335882], [3.459658, 2.013348, 3.038874], [4.841217, 4.404458, 3.544013], [3.459658, 6.644476, 4.165998], [4.843088, 2.575672, 5.321977], [4.87795, 7.2265, 15.580043], [3.459658, 1.290926, 15.060224], [4.838689, 3.545218, 14.363179], [3.459658, 5.852838, 13.624167], [4.837683, -0.114215, 13.0276], [3.459658, 2.175233, 12.400976], [4.839595, 4.453913, 11.704532], [3.459658, 6.76505, 11.051736], [4.841609, 0.776048, 10.432726], [3.459658, 3.073275, 9.774232], [4.842489, 5.368714, 9.099313], [3.459658, 7.663955, 8.455136], [4.842555, 1.686902, 7.850801], [3.459658, 4.00932, 7.139361], [4.842145, 6.253933, 6.46747], [3.459658, 0.310018, 5.857609], [6.242027, 5.012179, 16.192996], [7.604824, 0.616508, 17.276012], [6.243772, 2.998288, 17.855673], [7.604824, 5.358185, 18.507766], [6.219279, -0.668271, 19.175039], [7.604824, 1.636169, 19.855315], [6.222323, 3.967445, 20.4651], [7.604824, 6.289764, 21.115088], [6.225411, 1.109155, 0.382164], [7.604824, 3.411519, 0.995012], [6.223473, 5.755495, 1.583286], [7.604824, 8.05914, 2.332283], [6.223936, 2.014898, 3.032808], [7.604824, 4.400973, 3.537716], [6.224712, 6.641462, 4.16438], [7.604824, 2.576627, 5.322343], [7.604824, 7.164965, 15.504072], [6.221114, 1.289941, 15.071616], [7.604824, 3.52537, 14.380104], [6.23028, 5.841138, 13.630774], [7.604824, -0.121751, 13.088496], [6.222843, 2.16637, 12.413171], [7.604824, 4.446515, 11.714959], [6.225715, 6.768264, 11.067985], [7.604824, 0.774892, 10.441416], [6.223597, 3.073087, 9.784115], [7.604824, 5.368964, 9.107627], [6.224152, 7.664196, 8.461452], [7.604824, 1.68765, 7.850939], [6.223727, 4.009626, 7.144046], [7.604824, 6.254549, 6.470977], [6.223113, 0.307859, 5.857896]]}, "relaxed_by_dft_angstrom": {"symbols": ["Pd", "Pd", "Pd", "Pd", "Pd", "Pd", "Pd", "Pd", "Pd", "Pd", "Pd", "Pd", "Pd", "Pd", "Pd", "Pd", "Pd", "Pd", "Pd", "Pd", "Pd", "Pd", "Pd", "Pd", "Pd", "Pd", "Pd", "Pd", "Pd", "Pd", "Pd", "Pd", "Pd", "Pd", "Pd", "Pd", "Pd", "Pd", "Pd", "Pd", "Pd", "Pd", "Pd", "Pd", "Pd", "Pd", "Pd", "Pd", "Pd", "Pd", "Pd", "Pd", "Pd", "Pd", "Pd", "Pd", "Pd", "Pd", "Pd", "Pd", "Pd", "Pd", "Pd", "Pd", "Pd", "Pd", "Pd", "Pd", "Pd", "Pd", "Pd", "Pd", "Pd", "Pd", "Pd", "Pd", "Pd", "Pd", "Pd", "Pd", "Ga", "Pd", "Pd", "Pd", "Pd", "Pd", "Pd", "Pd", "Pd", "Pd", "Pd", "Pd", "Pd", "Pd", "Pd", "Pd"], "cell": [[8.290332, 0.0, 0.0], [0.0, 8.290332, 0.0], [0.0, -0.829033, 21.45435]], "positions": [[0.677332, 5.019602, 16.193301], [2.089604, 0.756116, 17.37446], [0.671295, 2.982803, 17.837867], [2.078803, 5.368736, 18.483751], [0.702328, -0.680768, 19.175005], [2.078734, 1.656041, 19.896456], [0.696189, 3.960106, 20.456498], [2.078171, 6.288082, 21.120773], [0.694419, 1.109951, 0.377903], [2.078151, 3.415286, 1.01132], [0.695321, 5.755028, 1.57784], [2.075944, 8.067959, 2.331233], [0.694807, 2.023087, 3.03804], [2.077556, 4.413495, 3.54914], [0.694505, 6.657965, 4.158178], [2.076482, 2.577071, 5.324283], [2.03889, 7.229757, 15.57146], [0.697785, 1.292887, 15.082284], [2.079741, 3.550875, 14.364768], [0.688209, 5.84679, 13.626318], [2.082364, -0.108048, 13.024743], [0.695901, 2.171159, 12.422409], [2.080064, 4.454967, 11.706017], [0.692266, 6.766167, 11.062539], [2.078394, 0.781611, 10.443941], [0.695407, 3.071979, 9.78363], [2.076113, 5.365628, 9.094861], [0.69542, 7.662448, 8.467228], [2.076733, 1.684548, 7.857357], [0.694925, 4.008627, 7.146632], [2.076478, 6.25511, 6.460256], [0.695398, 0.311802, 5.866902], [3.459658, 4.994325, 16.183575], [4.829712, 0.756116, 17.37446], [3.459658, 3.031397, 17.886555], [4.840513, 5.368736, 18.483751], [3.459658, -0.667402, 19.184972], [4.840582, 1.656041, 19.896456], [3.459658, 3.980557, 20.478446], [4.841145, 6.288082, 21.120773], [3.459658, 1.10992, 0.389983], [4.841165, 3.415286, 1.01132], [3.459658, 5.759995, 1.590438], [4.843372, 8.067959, 2.331233], [3.459658, 2.022477, 3.043494], [4.84176, 4.413495, 3.54914], [3.459658, 6.660792, 4.160441], [4.842834, 2.577071, 5.324283], [4.880426, 7.229757, 15.57146], [3.459658, 1.295897, 15.06976], [4.839575, 3.550875, 14.364768], [3.459658, 5.859301, 13.620346], [4.836952, -0.108048, 13.024743], [3.459658, 2.181415, 12.408788], [4.839251, 4.454967, 11.706017], [3.459658, 6.762737, 11.043706], [4.840922, 0.781611, 10.443941], [3.459658, 3.074197, 9.769277], [4.843202, 5.365628, 9.094861], [3.459658, 7.661818, 8.459233], [4.842583, 1.684548, 7.857357], [3.459658, 4.009175, 7.139232], [4.842838, 6.25511, 6.460256], [3.459658, 0.312864, 5.868408], [6.241984, 5.019602, 16.193301], [7.604824, 0.569483, 17.269243], [6.248021, 2.982803, 17.837867], [7.604824, 5.342663, 18.502073], [6.216988, -0.680768, 19.175005], [7.604824, 1.622973, 19.852665], [6.223127, 3.960106, 20.456498], [7.604824, 6.284937, 21.112733], [6.224897, 1.109951, 0.377903], [7.604824, 3.411356, 0.996461], [6.223995, 5.755028, 1.57784], [7.604824, 8.065483, 2.325824], [6.224509, 2.023087, 3.03804], [7.604824, 4.411989, 3.540285], [6.224811, 6.657965, 4.158178], [7.604824, 2.582123, 5.323794], [7.604824, 7.154044, 15.476779], [6.221531, 1.292887, 15.082284], [7.604824, 3.525934, 14.386029], [6.231107, 5.84679, 13.626318], [7.604824, -0.117665, 13.093254], [6.223415, 2.171159, 12.422409], [7.604824, 4.444764, 11.721572], [6.22705, 6.766167, 11.062539], [7.604824, 0.77863, 10.454427], [6.223909, 3.071979, 9.78363], [7.604824, 5.365626, 9.106141], [6.223896, 7.662448, 8.467228], [7.604824, 1.685268, 7.857549], [6.224391, 4.008627, 7.146632], [7.604824, 6.256683, 6.464799], [6.223918, 0.311802, 5.866902]]}}, {"cell": "Σ9(221) tilt boundary with one Ga", "site": "interstitial, with like sites only 2.75 Å apart, 8 neighbours at 2.34–2.54 Å and the next at 3.45", "energy_from_the_grain_eV": -0.024, "k_mesh": [4, 4, 2], "energy_eV": -674415.5211934719, "stress_GPa": [[0.0525, -0.0, -0.0], [-0.0, -1.2271, 0.1447], [-0.0, 0.1447, -2.7555]], "total_site_moment_bohr_magnetons": 0.0, "start_made_by": "relaxation in the learned potential PET-OMat", "start_angstrom": {"symbols": ["Pd", "Pd", "Pd", "Pd", "Pd", "Pd", "Pd", "Pd", "Pd", "Pd", "Pd", "Pd", "Pd", "Pd", "Pd", "Pd", "Pd", "Pd", "Pd", "Pd", "Pd", "Pd", "Pd", "Pd", "Pd", "Pd", "Pd", "Pd", "Pd", "Pd", "Pd", "Pd", "Pd", "Pd", "Pd", "Pd", "Pd", "Pd", "Pd", "Pd", "Pd", "Pd", "Pd", "Pd", "Pd", "Pd", "Pd", "Pd", "Pd", "Pd", "Pd", "Pd", "Pd", "Pd", "Pd", "Pd", "Pd", "Pd", "Pd", "Pd", "Pd", "Pd", "Pd", "Pd", "Pd", "Pd", "Pd", "Pd", "Pd", "Pd", "Pd", "Pd", "Pd", "Pd", "Pd", "Pd", "Pd", "Pd", "Pd", "Pd", "Pd", "Pd", "Pd", "Pd", "Pd", "Pd", "Pd", "Pd", "Pd", "Pd", "Pd", "Pd", "Pd", "Pd", "Pd", "Pd", "Ga"], "cell": [[8.290332, 0.0, 0.0], [0.0, 8.290332, 0.0], [0.0, -0.829033, 21.45435]], "positions": [[0.695744, 4.88392, 16.175401], [2.091979, 0.798222, 17.350426], [0.695744, 3.033139, 17.957964], [2.063312, 5.456844, 18.48088], [0.695744, -0.611373, 19.18325], [2.063018, 1.650278, 19.973733], [0.695744, 4.012813, 20.497474], [2.068411, 6.325635, 21.142442], [0.695744, 1.114731, 0.441875], [2.074175, 3.435973, 1.050061], [0.695744, 5.777596, 1.604625], [2.07582, 8.077936, 2.37367], [0.695744, 2.027164, 3.060072], [2.076379, 4.41462, 3.571105], [0.695744, 6.64325, 4.171959], [2.072241, 2.57298, 5.328393], [2.059602, 7.167831, 15.611629], [0.695744, 1.255927, 15.043032], [2.080505, 3.485976, 14.31802], [0.695744, 5.800866, 13.62592], [2.057775, -0.161054, 12.998444], [0.695744, 2.134341, 12.376156], [2.080816, 4.43266, 11.686402], [0.695744, 6.725678, 11.034807], [2.068242, 0.746394, 10.396229], [0.695744, 3.058419, 9.770308], [2.077843, 5.352974, 9.080087], [0.695744, 7.642985, 8.437252], [2.0734, 1.673836, 7.836709], [0.695744, 3.999228, 7.140367], [2.074976, 6.241158, 6.458189], [0.695744, 0.303566, 5.850256], [3.441767, 4.921167, 16.178471], [4.84091, 0.630087, 17.399636], [3.366191, 3.076958, 18.13452], [4.84091, 5.438587, 18.496268], [3.439593, -0.627609, 19.236879], [4.84091, 1.659724, 19.973607], [3.462814, 4.039469, 20.577019], [4.84091, 6.34039, 21.156468], [3.457994, 1.126856, 0.446714], [4.84091, 3.436245, 1.06671], [3.459065, 5.79353, 1.632428], [4.84091, 8.086105, 2.383911], [3.456536, 2.030137, 3.064578], [4.84091, 4.422295, 3.582092], [3.453698, 6.648714, 4.176178], [4.84091, 2.571786, 5.321599], [4.84091, 7.14301, 15.539535], [3.435354, 1.177278, 14.950385], [4.84091, 3.599565, 14.048105], [3.437419, 5.851002, 13.583101], [4.84091, -0.149471, 12.958281], [3.444612, 2.127059, 12.304783], [4.84091, 4.484369, 11.574752], [3.451455, 6.760641, 11.005535], [4.84091, 0.757638, 10.369115], [3.454868, 3.064119, 9.728702], [4.84091, 5.374749, 9.031749], [3.455282, 7.655854, 8.417416], [4.84091, 1.678865, 7.820791], [3.456604, 4.003892, 7.116624], [4.84091, 6.24554, 6.440976], [3.457206, 0.312182, 5.840778], [6.240053, 4.921167, 16.178471], [7.589841, 0.798222, 17.350426], [6.315629, 3.076958, 18.13452], [7.618508, 5.456844, 18.48088], [6.242227, -0.627609, 19.236879], [7.618802, 1.650278, 19.973733], [6.219005, 4.039469, 20.577019], [7.613409, 6.325635, 21.142442], [6.223826, 1.126856, 0.446714], [7.607645, 3.435973, 1.050061], [6.222755, 5.79353, 1.632428], [7.606, 8.077936, 2.37367], [6.225284, 2.030137, 3.064578], [7.605441, 4.41462, 3.571105], [6.228122, 6.648714, 4.176178], [7.609579, 2.57298, 5.328393], [7.622218, 7.167831, 15.611629], [6.246466, 1.177278, 14.950385], [7.601315, 3.485976, 14.31802], [6.244401, 5.851002, 13.583101], [7.624045, -0.161054, 12.998444], [6.237208, 2.127059, 12.304783], [7.601004, 4.43266, 11.686402], [6.230365, 6.760641, 11.005535], [7.613578, 0.746394, 10.396229], [6.226952, 3.064119, 9.728702], [7.603976, 5.352974, 9.080087], [6.226537, 7.655854, 8.417416], [7.60842, 1.673836, 7.836709], [6.225216, 4.003892, 7.116624], [7.606844, 6.241158, 6.458189], [6.224614, 0.312182, 5.840778], [4.84091, 2.790402, 16.250369]]}, "relaxed_by_dft_angstrom": {"symbols": ["Pd", "Pd", "Pd", "Pd", "Pd", "Pd", "Pd", "Pd", "Pd", "Pd", "Pd", "Pd", "Pd", "Pd", "Pd", "Pd", "Pd", "Pd", "Pd", "Pd", "Pd", "Pd", "Pd", "Pd", "Pd", "Pd", "Pd", "Pd", "Pd", "Pd", "Pd", "Pd", "Pd", "Pd", "Pd", "Pd", "Pd", "Pd", "Pd", "Pd", "Pd", "Pd", "Pd", "Pd", "Pd", "Pd", "Pd", "Pd", "Pd", "Pd", "Pd", "Pd", "Pd", "Pd", "Pd", "Pd", "Pd", "Pd", "Pd", "Pd", "Pd", "Pd", "Pd", "Pd", "Pd", "Pd", "Pd", "Pd", "Pd", "Pd", "Pd", "Pd", "Pd", "Pd", "Pd", "Pd", "Pd", "Pd", "Pd", "Pd", "Pd", "Pd", "Pd", "Pd", "Pd", "Pd", "Pd", "Pd", "Pd", "Pd", "Pd", "Pd", "Pd", "Pd", "Pd", "Pd", "Ga"], "cell": [[8.290332, 0.0, 0.0], [0.0, 8.290332, 0.0], [0.0, -0.829033, 21.45435]], "positions": [[0.695744, 4.888566, 16.180078], [2.087794, 0.785231, 17.351869], [0.695744, 3.025278, 17.959544], [2.066631, 5.446518, 18.475864], [0.695744, -0.619601, 19.182261], [2.063901, 1.644106, 19.976272], [0.695744, 4.006673, 20.496048], [2.068677, 6.323837, 21.141725], [0.695744, 1.115562, 0.43703], [2.074293, 3.437613, 1.054696], [0.695744, 5.778903, 1.601885], [2.076081, 8.087724, 2.364973], [0.695744, 2.040323, 3.061518], [2.076292, 4.42663, 3.579607], [0.695744, 6.664849, 4.164456], [2.07228, 2.572537, 5.33082], [2.063077, 7.166214, 15.604033], [0.695744, 1.251019, 15.046841], [2.075096, 3.488023, 14.320973], [0.695744, 5.802655, 13.626224], [2.059753, -0.16227, 12.997235], [0.695744, 2.133663, 12.384731], [2.08007, 4.431214, 11.690575], [0.695744, 6.719979, 11.029174], [2.06823, 0.747399, 10.408149], [0.695744, 3.056379, 9.771063], [2.078191, 5.348954, 9.074238], [0.695744, 7.640162, 8.44363], [2.072984, 1.672215, 7.845179], [0.695744, 3.998764, 7.14021], [2.075567, 6.241999, 6.448359], [0.695744, 0.307129, 5.86393], [3.444631, 4.916019, 16.174661], [4.84091, 0.638093, 17.392044], [3.369332, 3.064137, 18.127972], [4.84091, 5.425133, 18.497676], [3.44194, -0.635524, 19.229116], [4.84091, 1.654863, 19.97552], [3.461188, 4.034886, 20.572404], [4.84091, 6.338699, 21.155351], [3.45867, 1.129082, 0.441723], [4.84091, 3.438814, 1.068473], [3.459438, 5.792355, 1.628539], [4.84091, 8.095168, 2.373681], [3.456719, 2.04169, 3.067365], [4.84091, 4.433197, 3.590742], [3.453885, 6.671059, 4.165876], [4.84091, 2.57178, 5.324564], [4.84091, 7.146819, 15.533949], [3.436061, 1.184819, 14.958265], [4.84091, 3.59422, 14.060795], [3.439216, 5.848034, 13.578845], [4.84091, -0.148621, 12.95313], [3.445002, 2.13131, 12.312398], [4.84091, 4.483579, 11.579172], [3.451915, 6.755082, 10.997557], [4.84091, 0.760842, 10.376418], [3.454944, 3.063671, 9.729021], [4.84091, 5.371117, 9.025935], [3.455538, 7.65399, 8.420892], [4.84091, 1.677411, 7.827225], [3.456319, 4.002709, 7.11732], [4.84091, 6.242193, 6.430186], [3.457781, 0.314879, 5.85252], [6.237189, 4.916019, 16.174661], [7.594026, 0.785231, 17.351869], [6.312488, 3.064137, 18.127972], [7.615189, 5.446518, 18.475864], [6.23988, -0.635524, 19.229116], [7.617919, 1.644106, 19.976272], [6.220632, 4.034886, 20.572404], [7.613143, 6.323837, 21.141725], [6.223149, 1.129082, 0.441723], [7.607527, 3.437613, 1.054696], [6.222382, 5.792355, 1.628539], [7.605739, 8.087724, 2.364973], [6.225101, 2.04169, 3.067365], [7.605528, 4.42663, 3.579607], [6.227935, 6.671059, 4.165876], [7.60954, 2.572537, 5.33082], [7.618742, 7.166214, 15.604033], [6.245759, 1.184819, 14.958265], [7.606724, 3.488023, 14.320973], [6.242604, 5.848034, 13.578845], [7.622067, -0.16227, 12.997235], [6.236818, 2.13131, 12.312398], [7.60175, 4.431214, 11.690575], [6.229905, 6.755082, 10.997557], [7.61359, 0.747399, 10.408149], [6.226876, 3.063671, 9.729021], [7.603629, 5.348954, 9.074238], [6.226282, 7.65399, 8.420892], [7.608835, 1.672215, 7.845179], [6.225501, 4.002709, 7.11732], [7.606253, 6.241999, 6.448359], [6.224039, 0.314879, 5.85252], [4.84091, 2.793262, 16.254181]]}}, {"cell": "clean Σ5(100) twist boundary", "k_mesh": [4, 4, 2], "energy_eV": -698565.9906423743, "stress_GPa": [[2.1605, 0.0, -0.0], [0.0, 2.1605, -0.0], [-0.0, -0.0, -0.3227]], "total_site_moment_bohr_magnetons": 0.0, "start_made_by": "relaxation in the learned potential PET-OMat", "start_angstrom": {"symbols": ["Pd", "Pd", "Pd", "Pd", "Pd", "Pd", "Pd", "Pd", "Pd", "Pd", "Pd", "Pd", "Pd", "Pd", "Pd", "Pd", "Pd", "Pd", "Pd", "Pd", "Pd", "Pd", "Pd", "Pd", "Pd", "Pd", "Pd", "Pd", "Pd", "Pd", "Pd", "Pd", "Pd", "Pd", "Pd", "Pd", "Pd", "Pd", "Pd", "Pd", "Pd", "Pd", "Pd", "Pd", "Pd", "Pd", "Pd", "Pd", "Pd", "Pd", "Pd", "Pd", "Pd", "Pd", "Pd", "Pd", "Pd", "Pd", "Pd", "Pd", "Pd", "Pd", "Pd", "Pd", "Pd", "Pd", "Pd", "Pd", "Pd", "Pd", "Pd", "Pd", "Pd", "Pd", "Pd", "Pd", "Pd", "Pd", "Pd", "Pd", "Pd", "Pd", "Pd", "Pd", "Pd", "Pd", "Pd", "Pd", "Pd", "Pd", "Pd", "Pd", "Pd", "Pd", "Pd", "Pd", "Pd", "Pd", "Pd", "Pd"], "cell": [[8.290332, -2.763444, 0.0], [2.763444, 8.290332, 0.0], [0.0, 0.0, 20.149965]], "positions": [[8.56476, 2.975949, 16.29639], [3.108449, 2.921573, 16.29639], [2.983496, 5.668816, 16.29639], [0.290629, 0.087552, 16.29639], [8.57286, 0.150028, 16.052648], [9.954582, 4.295194, 18.255777], [4.441888, 4.322598, 18.193083], [7.218542, 1.517556, 18.193083], [1.636847, 1.545944, 18.193083], [1.650056, 4.267791, 18.193083], [0.291042, 0.158407, 0.010565], [8.57286, 0.150028, 0.010565], [8.564347, 2.905094, 0.010565], [3.037594, 2.921986, 0.010565], [3.054351, 5.668403, 0.010565], [1.636847, 1.545944, 1.978013], [1.650056, 4.267791, 1.978013], [9.954582, 4.295194, 1.915319], [4.441888, 4.322598, 1.978013], [7.218542, 1.517556, 1.978013], [3.108449, 2.921573, 3.874706], [2.983496, 5.668816, 3.874706], [5.817517, 2.850996, 3.874706], [8.57286, 0.150028, 4.118448], [8.56476, 2.975949, 3.874706], [8.25255, 2.039318, 13.949689], [2.171818, 3.233783, 13.949689], [9.954582, 4.295194, 14.193431], [6.683571, -0.170282, 13.949689], [0.602839, 1.024183, 13.949689], [1.945682, 5.154667, 12.052995], [4.146263, 3.435722, 12.052995], [6.331666, 1.813182, 12.052995], [8.57286, 0.150028, 11.990302], [8.050611, 4.013763, 12.052995], [6.626639, -0.1281, 10.085548], [0.560657, 0.967251, 10.085548], [8.294732, 2.09625, 10.085548], [2.22875, 3.191601, 10.085548], [9.954582, 4.295194, 10.085548], [8.57286, 0.150028, 8.180794], [2.523723, 1.250319, 8.118101], [1.945682, 5.154667, 8.118101], [4.146263, 3.435722, 8.118101], [6.331666, 1.813182, 8.118101], [2.171818, 3.233783, 6.221407], [9.954582, 4.295194, 5.977665], [6.683571, -0.170282, 6.221407], [0.602839, 1.024183, 6.221407], [8.25255, 2.039318, 6.221407], [3.037872, 0.212505, 16.29639], [8.635337, 5.685017, 16.29639], [5.74694, 0.141928, 16.29639], [5.817517, 2.850996, 16.29639], [5.809416, 5.676916, 16.052648], [4.427694, 1.53175, 18.255777], [7.205332, -1.20429, 18.193083], [4.455098, 7.044445, 18.193083], [7.163735, 4.309388, 18.193083], [4.4135, -1.259097, 18.193083], [5.81793, 2.921851, 0.010565], [5.809416, 5.676916, 0.010565], [3.037459, 0.14165, 0.010565], [8.564482, 5.68543, 0.010565], [5.817795, 0.141515, 0.010565], [7.163735, 4.309388, 1.978013], [4.4135, -1.259097, 1.978013], [4.427694, 1.53175, 1.915319], [7.205332, -1.20429, 1.978013], [4.455098, 7.044445, 1.978013], [8.635337, 5.685017, 3.874706], [5.74694, 0.141928, 3.874706], [0.290629, 0.087552, 3.874706], [5.809416, 5.676916, 4.118448], [3.037872, 0.212505, 3.874706], [2.725662, -0.724126, 13.949689], [7.698706, 5.997227, 13.949689], [4.427694, 1.53175, 14.193431], [3.920127, 5.356606, 13.949689], [6.129727, 3.787627, 13.949689], [4.709126, -0.372221, 12.052995], [6.909707, -2.091166, 12.052995], [3.568222, 7.34007, 12.052995], [5.809416, 5.676916, 11.990302], [2.523723, 1.250319, 12.052995], [3.863195, 5.398788, 10.085548], [6.087545, 3.730695, 10.085548], [2.767844, -0.667194, 10.085548], [7.755638, 5.955045, 10.085548], [4.427694, 1.53175, 10.085548], [5.809416, 5.676916, 8.180794], [8.050611, 4.013763, 8.118101], [4.709126, -0.372221, 8.118101], [6.909707, -2.091166, 8.118101], [3.568222, 7.34007, 8.118101], [7.698706, 5.997227, 6.221407], [4.427694, 1.53175, 5.977665], [3.920127, 5.356606, 6.221407], [6.129727, 3.787627, 6.221407], [2.725662, -0.724126, 6.221407]]}, "relaxed_by_dft_angstrom": {"symbols": ["Pd", "Pd", "Pd", "Pd", "Pd", "Pd", "Pd", "Pd", "Pd", "Pd", "Pd", "Pd", "Pd", "Pd", "Pd", "Pd", "Pd", "Pd", "Pd", "Pd", "Pd", "Pd", "Pd", "Pd", "Pd", "Pd", "Pd", "Pd", "Pd", "Pd", "Pd", "Pd", "Pd", "Pd", "Pd", "Pd", "Pd", "Pd", "Pd", "Pd", "Pd", "Pd", "Pd", "Pd", "Pd", "Pd", "Pd", "Pd", "Pd", "Pd", "Pd", "Pd", "Pd", "Pd", "Pd", "Pd", "Pd", "Pd", "Pd", "Pd", "Pd", "Pd", "Pd", "Pd", "Pd", "Pd", "Pd", "Pd", "Pd", "Pd", "Pd", "Pd", "Pd", "Pd", "Pd", "Pd", "Pd", "Pd", "Pd", "Pd", "Pd", "Pd", "Pd", "Pd", "Pd", "Pd", "Pd", "Pd", "Pd", "Pd", "Pd", "Pd", "Pd", "Pd", "Pd", "Pd", "Pd", "Pd", "Pd", "Pd"], "cell": [[8.290332, -2.763444, 0.0], [2.763444, 8.290332, 0.0], [0.0, 0.0, 20.149965]], "positions": [[8.561936, 2.984952, 16.293233], [3.117452, 2.924397, 16.293233], [2.974493, 5.665992, 16.293233], [0.293453, 0.078549, 16.293233], [8.57286, 0.150028, 16.050389], [9.954582, 4.295194, 18.257148], [4.439693, 4.324836, 18.194437], [7.22078, 1.519752, 18.194437], [1.634609, 1.543749, 18.194437], [1.652252, 4.265553, 18.194437], [0.287101, 0.160391, 0.010565], [8.57286, 0.150028, 0.010565], [8.568288, 2.90311, 0.010565], [3.03561, 2.918045, 0.010565], [3.056334, 5.672344, 0.010565], [1.634609, 1.543749, 1.976659], [1.652252, 4.265553, 1.976659], [9.954582, 4.295194, 1.913948], [4.439693, 4.324836, 1.976659], [7.22078, 1.519752, 1.976659], [3.117452, 2.924397, 3.877863], [2.974493, 5.665992, 3.877863], [5.820341, 2.841993, 3.877863], [8.57286, 0.150028, 4.120707], [8.561936, 2.984952, 3.877863], [8.244889, 2.03381, 13.952845], [2.16631, 3.241444, 13.952845], [9.954582, 4.295194, 14.19569], [6.689079, -0.177943, 13.952845], [0.6105, 1.029691, 13.952845], [1.948781, 5.15514, 12.051642], [4.143164, 3.435249, 12.051642], [6.331193, 1.816281, 12.051642], [8.57286, 0.150028, 11.988931], [8.051084, 4.010664, 12.051642], [6.627417, -0.123757, 10.085548], [0.556313, 0.968029, 10.085548], [8.299075, 2.095472, 10.085548], [2.227972, 3.187257, 10.085548], [9.954582, 4.295194, 10.085548], [8.57286, 0.150028, 8.182165], [2.524196, 1.24722, 8.119454], [1.948781, 5.15514, 8.119454], [4.143164, 3.435249, 8.119454], [6.331193, 1.816281, 8.119454], [2.16631, 3.241444, 6.21825], [9.954582, 4.295194, 5.975406], [6.689079, -0.177943, 6.21825], [0.6105, 1.029691, 6.21825], [8.244889, 2.03381, 6.21825], [3.035048, 0.221508, 16.293233], [8.64434, 5.687841, 16.293233], [5.737937, 0.139104, 16.293233], [5.820341, 2.841993, 16.293233], [5.809416, 5.676916, 16.050389], [4.427694, 1.53175, 18.257148], [7.203137, -1.202052, 18.194437], [4.457336, 7.04664, 18.194437], [7.161497, 4.307193, 18.194437], [4.415696, -1.261335, 18.194437], [5.813989, 2.923835, 0.010565], [5.809416, 5.676916, 0.010565], [3.0414, 0.139666, 0.010565], [8.562498, 5.681489, 0.010565], [5.819778, 0.145456, 0.010565], [7.161497, 4.307193, 1.976659], [4.415696, -1.261335, 1.976659], [4.427694, 1.53175, 1.913948], [7.203137, -1.202052, 1.976659], [4.457336, 7.04664, 1.976659], [8.64434, 5.687841, 3.877863], [5.737937, 0.139104, 3.877863], [0.293453, 0.078549, 3.877863], [5.809416, 5.676916, 4.120707], [3.035048, 0.221508, 3.877863], [2.718001, -0.729634, 13.952845], [7.693198, 6.004888, 13.952845], [4.427694, 1.53175, 14.19569], [3.925635, 5.348945, 13.952845], [6.137388, 3.793135, 13.952845], [4.712225, -0.371748, 12.051642], [6.906608, -2.091639, 12.051642], [3.567749, 7.343169, 12.051642], [5.809416, 5.676916, 11.988931], [2.524196, 1.24722, 12.051642], [3.863973, 5.403131, 10.085548], [6.083201, 3.731473, 10.085548], [2.772187, -0.667972, 10.085548], [7.75486, 5.950701, 10.085548], [4.427694, 1.53175, 10.085548], [5.809416, 5.676916, 8.182165], [8.051084, 4.010664, 8.119454], [4.712225, -0.371748, 8.119454], [6.906608, -2.091639, 8.119454], [3.567749, 7.343169, 8.119454], [7.693198, 6.004888, 6.21825], [4.427694, 1.53175, 5.975406], [3.925635, 5.348945, 6.21825], [6.137388, 3.793135, 6.21825], [2.718001, -0.729634, 6.21825]]}}, {"cell": "Σ5(100) twist boundary with one Ga", "site": "in place of one Pd, 0.2 Å from site 1, with like sites only 2.55 Å apart, 10 neighbours at 2.45–3.01 Å and the next at 3.68", "energy_from_the_grain_eV": -0.224, "k_mesh": [4, 4, 2], "energy_eV": -695372.8967401574, "stress_GPa": [[2.3341, -0.0246, 0.3445], [-0.0246, 2.3448, 0.0373], [0.3445, 0.0373, -0.1009]], "total_site_moment_bohr_magnetons": 0.0, "start_made_by": "relaxation in the learned potential PET-OMat", "start_angstrom": {"symbols": ["Pd", "Pd", "Pd", "Pd", "Pd", "Pd", "Pd", "Pd", "Pd", "Pd", "Pd", "Pd", "Pd", "Pd", "Pd", "Pd", "Pd", "Pd", "Pd", "Pd", "Pd", "Pd", "Pd", "Pd", "Pd", "Pd", "Pd", "Pd", "Pd", "Pd", "Pd", "Pd", "Pd", "Pd", "Pd", "Pd", "Pd", "Pd", "Pd", "Pd", "Pd", "Pd", "Pd", "Pd", "Pd", "Pd", "Pd", "Pd", "Pd", "Pd", "Pd", "Ga", "Pd", "Pd", "Pd", "Pd", "Pd", "Pd", "Pd", "Pd", "Pd", "Pd", "Pd", "Pd", "Pd", "Pd", "Pd", "Pd", "Pd", "Pd", "Pd", "Pd", "Pd", "Pd", "Pd", "Pd", "Pd", "Pd", "Pd", "Pd", "Pd", "Pd", "Pd", "Pd", "Pd", "Pd", "Pd", "Pd", "Pd", "Pd", "Pd", "Pd", "Pd", "Pd", "Pd", "Pd", "Pd", "Pd", "Pd", "Pd"], "cell": [[8.290332, -2.763444, 0.0], [2.763444, 8.290332, 0.0], [0.0, 0.0, 20.149965]], "positions": [[8.495822, 3.079664, 16.250652], [3.063124, 2.91899, 16.312206], [2.928202, 5.649361, 16.282552], [0.150353, 0.075019, 16.286131], [8.535551, 0.156475, 16.049141], [9.888432, 4.291955, 18.258994], [4.386295, 4.319186, 18.195737], [7.164427, 1.508871, 18.154139], [1.553582, 1.539571, 18.187427], [1.584401, 4.277199, 18.181925], [0.222916, 0.160596, 0.009475], [8.511726, 0.154032, 0.002967], [8.510436, 2.896293, 0.009279], [2.978559, 2.910144, 0.00241], [3.005646, 5.664594, 0.010946], [1.579811, 1.543978, 1.973782], [1.6044, 4.266688, 1.978394], [9.910365, 4.28669, 1.917726], [4.389471, 4.316814, 1.978187], [7.169994, 1.512478, 1.983318], [3.073227, 2.915887, 3.872181], [2.934049, 5.655723, 3.893746], [5.769488, 2.841579, 3.879377], [8.547926, 0.154425, 4.123932], [8.512226, 2.985995, 3.885621], [8.327589, 2.040383, 13.935435], [2.230407, 3.260709, 13.945161], [9.992255, 4.307899, 14.194767], [6.779342, -0.138086, 13.938903], [0.706316, 1.038334, 13.979101], [2.011164, 5.171012, 12.04679], [4.212134, 3.455184, 12.062442], [6.390128, 1.835263, 12.05618], [8.641161, 0.150649, 11.982905], [8.108785, 4.041756, 12.069422], [6.683985, -0.117644, 10.097219], [0.61776, 0.971023, 10.092499], [8.353197, 2.107944, 10.09194], [2.289527, 3.197367, 10.090431], [10.009637, 4.312346, 10.096786], [8.620165, 0.154055, 8.191593], [2.575556, 1.255723, 8.129876], [2.000732, 5.167585, 8.132939], [4.197023, 3.447553, 8.122308], [6.379875, 1.828953, 8.126351], [2.207378, 3.255094, 6.231789], [9.977189, 4.305326, 5.98175], [6.728272, -0.161627, 6.21966], [0.662385, 1.037976, 6.21126], [8.297056, 2.040352, 6.236048], [2.937319, 0.240082, 16.282927], [8.569573, 5.669147, 16.417277], [5.647187, 0.058918, 16.232414], [5.752016, 2.828411, 16.291737], [5.814926, 5.678131, 16.062303], [4.376359, 1.50571, 18.242804], [7.111708, -1.21115, 18.170745], [4.386387, 7.046551, 18.182225], [7.104161, 4.306591, 18.197382], [4.344686, -1.271724, 18.186932], [5.75642, 2.903399, 0.007588], [5.750047, 5.67167, 0.015462], [2.974619, 0.138939, 0.008947], [8.502852, 5.677649, 0.024779], [5.762124, 0.138149, 0.007325], [7.109731, 4.296111, 1.975064], [4.360513, -1.262056, 1.980662], [4.375712, 1.52066, 1.917235], [7.150959, -1.200266, 1.978826], [4.404369, 7.041705, 1.982543], [8.600301, 5.677089, 3.867927], [5.694034, 0.127423, 3.895309], [0.242714, 0.082656, 3.879355], [5.782771, 5.678581, 4.121493], [2.982517, 0.22522, 3.883696], [2.80983, -0.740796, 13.945996], [7.820221, 6.025546, 14.110076], [4.463089, 1.539794, 14.191944], [3.980956, 5.366192, 13.967593], [6.220585, 3.805634, 13.981532], [4.788413, -0.382812, 12.073118], [6.969833, -2.083853, 12.07822], [3.634526, 7.354364, 12.066691], [5.887346, 5.682358, 12.018087], [2.596979, 1.251877, 12.053705], [3.923233, 5.418229, 10.093449], [6.139787, 3.748208, 10.096279], [2.837073, -0.665351, 10.098951], [7.814184, 5.960635, 10.091529], [4.488432, 1.5429, 10.094136], [5.857145, 5.683722, 8.186473], [8.098617, 4.02298, 8.12727], [4.766858, -0.362, 8.130082], [6.96047, -2.08145, 8.120826], [3.617712, 7.354872, 8.124713], [7.734874, 6.019993, 6.226481], [4.450644, 1.540927, 5.984631], [3.962218, 5.364549, 6.2196], [6.188468, 3.801199, 6.209109], [2.769537, -0.722959, 6.231941]]}, "relaxed_by_dft_angstrom": {"symbols": ["Pd", "Pd", "Pd", "Pd", "Pd", "Pd", "Pd", "Pd", "Pd", "Pd", "Pd", "Pd", "Pd", "Pd", "Pd", "Pd", "Pd", "Pd", "Pd", "Pd", "Pd", "Pd", "Pd", "Pd", "Pd", "Pd", "Pd", "Pd", "Pd", "Pd", "Pd", "Pd", "Pd", "Pd", "Pd", "Pd", "Pd", "Pd", "Pd", "Pd", "Pd", "Pd", "Pd", "Pd", "Pd", "Pd", "Pd", "Pd", "Pd", "Pd", "Pd", "Ga", "Pd", "Pd", "Pd", "Pd", "Pd", "Pd", "Pd", "Pd", "Pd", "Pd", "Pd", "Pd", "Pd", "Pd", "Pd", "Pd", "Pd", "Pd", "Pd", "Pd", "Pd", "Pd", "Pd", "Pd", "Pd", "Pd", "Pd", "Pd", "Pd", "Pd", "Pd", "Pd", "Pd", "Pd", "Pd", "Pd", "Pd", "Pd", "Pd", "Pd", "Pd", "Pd", "Pd", "Pd", "Pd", "Pd", "Pd", "Pd"], "cell": [[8.290332, -2.763444, 0.0], [2.763444, 8.290332, 0.0], [0.0, 0.0, 20.149965]], "positions": [[8.497415, 3.08892, 16.247713], [3.060486, 2.91753, 16.311346], [2.932466, 5.644497, 16.282944], [0.128743, 0.079687, 16.283493], [8.53975, 0.157139, 16.043509], [9.88777, 4.290682, 18.256332], [4.388859, 4.317373, 18.194359], [7.16421, 1.508846, 18.14832], [1.549714, 1.540827, 18.185514], [1.583776, 4.278175, 18.178446], [0.222012, 0.161402, 0.008331], [8.511582, 0.156291, 0.000562], [8.510995, 2.89612, 0.00729], [2.979485, 2.90971, 0.001889], [3.008818, 5.661701, 0.009916], [1.578009, 1.546145, 1.973569], [1.606745, 4.268644, 1.977755], [9.911403, 4.288333, 1.913569], [4.394692, 4.315826, 1.980013], [7.169493, 1.511231, 1.982507], [3.074525, 2.916144, 3.872324], [2.938661, 5.658723, 3.892978], [5.773692, 2.840581, 3.879623], [8.551146, 0.154922, 4.12306], [8.517156, 2.984511, 3.882834], [8.329225, 2.052184, 13.933845], [2.225037, 3.26476, 13.946307], [10.00056, 4.302139, 14.187371], [6.781657, -0.12781, 13.936327], [0.714095, 1.033719, 13.982598], [2.007408, 5.173483, 12.046346], [4.209136, 3.457368, 12.065862], [6.387384, 1.838756, 12.059338], [8.641936, 0.153802, 11.98556], [8.107732, 4.046441, 12.068521], [6.684523, -0.119316, 10.099976], [0.621061, 0.970411, 10.093896], [8.349013, 2.108162, 10.092391], [2.28775, 3.198711, 10.091467], [10.009635, 4.31322, 10.096462], [8.620045, 0.152788, 8.19076], [2.575506, 1.254274, 8.130978], [1.996207, 5.168653, 8.131927], [4.195477, 3.448022, 8.123268], [6.378429, 1.827171, 8.127318], [2.206159, 3.253267, 6.232627], [9.97359, 4.304253, 5.981352], [6.725691, -0.163767, 6.219633], [0.662983, 1.034537, 6.211855], [8.295665, 2.040114, 6.234827], [2.925339, 0.243122, 16.281016], [8.549179, 5.665581, 16.445503], [5.646108, 0.045425, 16.227211], [5.751735, 2.828292, 16.28977], [5.821624, 5.682422, 16.064145], [4.376288, 1.506317, 18.237761], [7.108854, -1.211969, 18.164853], [4.380594, 7.047613, 18.178118], [7.105724, 4.30774, 18.194833], [4.339121, -1.26805, 18.184017], [5.75765, 2.900326, 0.006727], [5.750939, 5.670932, 0.01386], [2.971244, 0.139733, 0.007163], [8.50245, 5.678983, 0.017994], [5.759983, 0.136953, 0.003539], [7.113213, 4.295768, 1.971763], [4.359825, -1.262801, 1.979325], [4.373318, 1.518141, 1.918918], [7.149283, -1.19978, 1.975379], [4.404408, 7.042424, 1.98322], [8.599839, 5.673835, 3.867354], [5.694654, 0.125006, 3.89443], [0.239879, 0.087452, 3.877679], [5.789398, 5.676742, 4.121096], [2.980268, 0.22491, 3.884775], [2.82903, -0.747687, 13.944807], [7.848307, 6.015591, 14.129167], [4.457022, 1.539449, 14.195602], [3.981218, 5.373151, 13.967691], [6.216178, 3.813238, 13.982848], [4.792984, -0.384439, 12.078453], [6.977633, -2.08374, 12.083007], [3.639475, 7.353007, 12.069058], [5.89129, 5.681873, 12.021005], [2.597994, 1.251886, 12.057005], [3.921641, 5.417757, 10.094068], [6.137624, 3.750257, 10.097569], [2.838319, -0.667637, 10.101648], [7.816043, 5.962954, 10.094419], [4.487842, 1.542944, 10.096463], [5.856718, 5.684703, 8.186732], [8.094953, 4.023497, 8.128476], [4.766832, -0.363216, 8.131343], [6.961522, -2.082345, 8.120673], [3.617469, 7.353045, 8.125033], [7.733631, 6.016083, 6.226917], [4.446584, 1.537967, 5.984004], [3.959386, 5.364632, 6.220019], [6.184151, 3.798107, 6.211387], [2.77221, -0.725802, 6.232339]]}}, {"cell": "Σ5(100) twist boundary with one Ga", "site": "in place of one Pd, 0.0 Å from site 3, with like sites only 2.72 Å apart, 12 neighbours at 2.65–2.87 Å and the next at 3.86", "energy_from_the_grain_eV": -0.062, "k_mesh": [4, 4, 2], "energy_eV": -695372.7350598959, "stress_GPa": [[2.3189, -0.0015, -0.0105], [-0.0015, 2.3051, -0.0441], [-0.0105, -0.0441, -0.1546]], "total_site_moment_bohr_magnetons": 0.0, "start_made_by": "relaxation in the learned potential PET-OMat", "start_angstrom": {"symbols": ["Pd", "Pd", "Pd", "Pd", "Pd", "Pd", "Pd", "Pd", "Pd", "Pd", "Pd", "Pd", "Pd", "Pd", "Pd", "Pd", "Pd", "Pd", "Pd", "Pd", "Pd", "Pd", "Pd", "Pd", "Pd", "Pd", "Pd", "Pd", "Pd", "Pd", "Pd", "Pd", "Pd", "Pd", "Pd", "Pd", "Pd", "Pd", "Pd", "Pd", "Pd", "Pd", "Pd", "Pd", "Pd", "Pd", "Pd", "Pd", "Pd", "Pd", "Pd", "Pd", "Pd", "Pd", "Pd", "Pd", "Pd", "Pd", "Pd", "Pd", "Pd", "Pd", "Pd", "Pd", "Pd", "Pd", "Pd", "Pd", "Pd", "Pd", "Pd", "Pd", "Pd", "Pd", "Pd", "Pd", "Pd", "Pd", "Pd", "Pd", "Ga", "Pd", "Pd", "Pd", "Pd", "Pd", "Pd", "Pd", "Pd", "Pd", "Pd", "Pd", "Pd", "Pd", "Pd", "Pd", "Pd", "Pd", "Pd", "Pd"], "cell": [[8.290332, -2.763444, 0.0], [2.763444, 8.290332, 0.0], [0.0, 0.0, 20.149965]], "positions": [[8.5639, 2.995388, 16.285783], [3.118969, 2.932013, 16.299286], [2.979824, 5.6734, 16.293769], [0.298697, 0.085823, 16.289495], [8.577635, 0.156423, 16.052737], [9.956891, 4.305644, 18.253474], [4.445594, 4.334214, 18.197345], [7.227064, 1.531743, 18.196358], [1.638358, 1.55289, 18.197667], [1.656372, 4.277451, 18.197914], [0.29088, 0.168259, 0.013106], [8.577644, 0.158748, 0.01448], [8.573676, 2.913381, 0.013448], [3.040103, 2.927116, 0.014577], [3.061121, 5.682482, 0.01263], [1.639119, 1.551243, 1.981602], [1.657231, 4.273805, 1.980819], [9.958875, 4.302918, 1.919765], [4.444114, 4.332633, 1.979952], [7.226207, 1.528423, 1.980836], [3.121848, 2.933014, 3.884142], [2.979667, 5.67343, 3.882071], [5.824804, 2.850158, 3.882358], [8.576077, 0.155343, 4.125403], [8.565756, 2.991796, 3.885706], [8.230037, 2.017726, 13.953531], [2.173484, 3.245141, 13.954657], [9.945394, 4.304505, 14.194009], [6.659649, -0.186506, 13.93841], [0.610117, 1.038486, 13.947408], [1.94423, 5.155422, 12.058494], [4.142787, 3.450918, 12.05416], [6.289174, 1.770619, 12.06523], [8.582113, 0.14368, 11.995769], [8.042892, 3.993124, 12.056443], [6.603525, -0.133759, 10.112532], [0.558982, 0.965915, 10.099103], [8.288624, 2.080326, 10.098528], [2.235056, 3.181148, 10.096032], [9.943369, 4.292964, 10.094847], [8.573754, 0.143843, 8.19483], [2.527892, 1.244035, 8.128799], [1.944695, 5.152005, 8.128836], [4.143528, 3.436549, 8.129777], [6.327489, 1.806953, 8.13051], [2.16592, 3.239457, 6.224881], [9.949557, 4.294662, 5.983497], [6.689889, -0.183181, 6.221663], [0.607182, 1.029764, 6.22976], [8.241528, 2.029128, 6.224602], [3.041814, 0.22912, 16.299652], [8.648787, 5.7059, 16.280115], [5.748611, 0.155302, 16.299006], [5.820278, 2.854829, 16.293132], [5.819304, 5.686125, 16.046485], [4.433537, 1.541226, 18.263414], [7.208507, -1.193523, 18.196354], [4.461493, 7.054874, 18.195355], [7.168818, 4.318122, 18.19269], [4.422456, -1.254037, 18.194782], [5.819873, 2.933513, 0.014318], [5.815422, 5.685421, 0.013407], [3.045704, 0.147186, 0.013657], [8.568018, 5.689921, 0.013818], [5.825541, 0.153738, 0.01408], [7.167089, 4.315512, 1.981912], [4.420165, -1.253704, 1.980985], [4.431751, 1.539845, 1.917986], [7.207801, -1.195303, 1.981032], [4.461377, 7.054618, 1.980372], [8.649203, 5.697014, 3.884878], [5.743661, 0.147679, 3.880151], [0.298225, 0.084755, 3.885274], [5.810658, 5.682898, 4.125991], [3.039973, 0.227985, 3.882934], [2.729972, -0.719983, 13.948405], [7.681907, 6.01648, 13.92266], [4.426936, 1.525317, 14.195553], [3.929188, 5.357518, 13.952497], [6.13335, 3.792123, 13.944786], [4.694409, -0.366986, 12.080568], [6.886107, -2.080968, 12.048585], [3.560618, 7.346787, 12.059063], [5.82244, 5.700654, 11.987728], [2.567796, 1.22254, 12.065974], [3.864078, 5.410755, 10.093649], [6.080636, 3.725297, 10.09977], [2.78911, -0.665121, 10.103959], [7.74762, 5.967363, 10.10891], [4.428815, 1.511706, 10.104693], [5.809041, 5.679536, 8.193188], [8.044289, 4.003127, 8.131504], [4.710522, -0.373458, 8.112094], [6.896794, -2.091674, 8.133561], [3.560989, 7.344764, 8.130179], [7.688722, 5.996952, 6.22436], [4.427998, 1.534135, 5.978265], [3.920475, 5.351257, 6.226182], [6.131971, 3.791482, 6.228696], [2.711337, -0.729607, 6.221542]]}, "relaxed_by_dft_angstrom": {"symbols": ["Pd", "Pd", "Pd", "Pd", "Pd", "Pd", "Pd", "Pd", "Pd", "Pd", "Pd", "Pd", "Pd", "Pd", "Pd", "Pd", "Pd", "Pd", "Pd", "Pd", "Pd", "Pd", "Pd", "Pd", "Pd", "Pd", "Pd", "Pd", "Pd", "Pd", "Pd", "Pd", "Pd", "Pd", "Pd", "Pd", "Pd", "Pd", "Pd", "Pd", "Pd", "Pd", "Pd", "Pd", "Pd", "Pd", "Pd", "Pd", "Pd", "Pd", "Pd", "Pd", "Pd", "Pd", "Pd", "Pd", "Pd", "Pd", "Pd", "Pd", "Pd", "Pd", "Pd", "Pd", "Pd", "Pd", "Pd", "Pd", "Pd", "Pd", "Pd", "Pd", "Pd", "Pd", "Pd", "Pd", "Pd", "Pd", "Pd", "Pd", "Ga", "Pd", "Pd", "Pd", "Pd", "Pd", "Pd", "Pd", "Pd", "Pd", "Pd", "Pd", "Pd", "Pd", "Pd", "Pd", "Pd", "Pd", "Pd", "Pd"], "cell": [[8.290332, -2.763444, 0.0], [2.763444, 8.290332, 0.0], [0.0, 0.0, 20.149965]], "positions": [[8.564704, 2.998935, 16.283716], [3.115664, 2.928086, 16.298897], [2.979558, 5.674336, 16.294394], [0.300132, 0.089423, 16.289094], [8.578792, 0.158197, 16.048887], [9.955121, 4.307235, 18.251026], [4.44553, 4.333743, 18.195536], [7.227925, 1.534827, 18.19604], [1.639273, 1.553605, 18.197622], [1.656085, 4.27829, 18.195747], [0.290477, 0.16893, 0.012438], [8.578287, 0.16092, 0.013923], [8.572822, 2.915364, 0.012599], [3.04114, 2.927432, 0.014763], [3.059892, 5.682063, 0.01215], [1.639201, 1.551913, 1.980887], [1.656895, 4.274623, 1.980848], [9.958271, 4.303163, 1.919387], [4.444656, 4.333237, 1.980601], [7.226317, 1.529327, 1.981079], [3.120868, 2.931918, 3.882909], [2.980607, 5.674792, 3.882344], [5.823909, 2.851364, 3.883121], [8.577668, 0.152672, 4.124265], [8.565983, 2.990338, 3.88616], [8.233161, 2.02014, 13.951615], [2.175848, 3.242665, 13.952581], [9.944834, 4.308876, 14.190278], [6.648478, -0.18145, 13.93506], [0.598501, 1.037864, 13.942097], [1.94419, 5.155958, 12.059207], [4.144606, 3.454221, 12.055735], [6.280807, 1.757104, 12.068565], [8.583251, 0.144517, 11.99797], [8.040843, 3.990218, 12.053584], [6.602417, -0.139328, 10.113219], [0.562863, 0.967001, 10.103231], [8.286081, 2.075803, 10.100925], [2.238332, 3.179492, 10.099588], [9.940506, 4.295135, 10.096327], [8.579919, 0.142038, 8.193987], [2.530378, 1.243411, 8.128455], [1.944403, 5.151782, 8.129844], [4.147218, 3.437775, 8.13373], [6.32938, 1.801119, 8.13216], [2.172157, 3.23775, 6.22596], [9.950243, 4.29346, 5.984942], [6.691458, -0.1867, 6.222347], [0.611011, 1.027655, 6.228277], [8.244697, 2.026617, 6.225184], [3.043919, 0.222053, 16.303617], [8.647433, 5.710756, 16.275007], [5.755607, 0.15857, 16.304081], [5.821365, 2.859159, 16.292048], [5.819296, 5.686661, 16.042885], [4.433898, 1.543068, 18.261641], [7.210759, -1.19252, 18.196023], [4.458918, 7.053854, 18.195369], [7.168636, 4.321239, 18.190523], [4.422395, -1.252734, 18.19478], [5.820011, 2.934058, 0.01412], [5.81539, 5.685144, 0.012464], [3.044834, 0.147384, 0.012561], [8.567675, 5.691606, 0.012999], [5.824759, 0.15473, 0.01386], [7.166725, 4.316267, 1.982377], [4.419317, -1.253275, 1.981512], [4.431736, 1.539239, 1.918838], [7.207225, -1.19421, 1.979843], [4.461086, 7.055018, 1.979667], [8.648383, 5.697211, 3.884405], [5.7458, 0.148478, 3.881183], [0.296519, 0.085961, 3.884028], [5.811838, 5.681474, 4.127984], [3.039672, 0.226672, 3.883324], [2.736194, -0.712377, 13.945411], [7.680136, 6.015866, 13.913887], [4.425944, 1.524763, 14.19934], [3.925792, 5.365978, 13.953639], [6.129731, 3.788139, 13.938976], [4.689334, -0.371667, 12.067944], [6.879272, -2.07399, 12.047395], [3.557377, 7.349778, 12.059067], [5.818627, 5.701244, 11.991849], [2.577476, 1.222759, 12.072319], [3.863392, 5.41341, 10.095122], [6.078997, 3.722631, 10.10401], [2.789765, -0.66378, 10.109483], [7.743425, 5.970713, 10.113598], [4.430163, 1.505931, 10.105396], [5.808834, 5.680188, 8.193465], [8.041169, 4.000893, 8.136808], [4.709435, -0.377111, 8.111407], [6.898381, -2.091488, 8.134991], [3.560488, 7.345543, 8.131086], [7.691953, 5.989914, 6.225888], [4.429856, 1.532999, 5.979954], [3.921584, 5.351329, 6.226186], [6.131844, 3.786677, 6.23181], [2.716755, -0.732389, 6.22171]]}}, {"cell": "Σ5(100) twist boundary with one Ga", "site": "in place of one Pd, 0.0 Å from site 4, 12 neighbours at 2.69–2.75 Å and the next at 3.80", "energy_from_the_grain_eV": 0.098, "k_mesh": [4, 4, 2], "energy_eV": -695372.5760681907, "stress_GPa": [[2.2817, 0.0, -0.0], [0.0, 2.2817, -0.0], [-0.0, -0.0, -0.1769]], "total_site_moment_bohr_magnetons": 0.0, "start_made_by": "relaxation in the learned potential PET-OMat", "start_angstrom": {"symbols": ["Pd", "Pd", "Pd", "Pd", "Pd", "Pd", "Pd", "Pd", "Pd", "Pd", "Pd", "Pd", "Pd", "Pd", "Pd", "Pd", "Pd", "Pd", "Pd", "Pd", "Pd", "Pd", "Pd", "Pd", "Pd", "Pd", "Pd", "Pd", "Pd", "Pd", "Pd", "Pd", "Pd", "Pd", "Pd", "Pd", "Pd", "Pd", "Pd", "Pd", "Pd", "Pd", "Pd", "Pd", "Pd", "Pd", "Pd", "Pd", "Pd", "Pd", "Pd", "Pd", "Pd", "Pd", "Pd", "Ga", "Pd", "Pd", "Pd", "Pd", "Pd", "Pd", "Pd", "Pd", "Pd", "Pd", "Pd", "Pd", "Pd", "Pd", "Pd", "Pd", "Pd", "Pd", "Pd", "Pd", "Pd", "Pd", "Pd", "Pd", "Pd", "Pd", "Pd", "Pd", "Pd", "Pd", "Pd", "Pd", "Pd", "Pd", "Pd", "Pd", "Pd", "Pd", "Pd", "Pd", "Pd", "Pd", "Pd", "Pd"], "cell": [[8.290332, -2.763444, 0.0], [2.763444, 8.290332, 0.0], [0.0, 0.0, 20.149965]], "positions": [[8.556138, 2.992052, 16.302062], [3.124366, 2.928325, 16.320524], [2.971578, 5.662946, 16.302062], [0.300685, 0.078386, 16.302062], [8.573577, 0.153497, 16.063452], [9.955299, 4.298663, 18.264156], [4.439585, 4.295981, 18.202949], [7.189174, 1.524045, 18.202949], [1.667649, 1.546393, 18.202949], [1.638435, 4.274331, 18.198949], [0.299345, 0.157726, 0.013588], [8.573577, 0.153497, 0.008793], [8.557478, 2.912712, 0.013588], [3.052594, 2.902838, -0.011482], [3.050917, 5.664286, 0.013588], [1.64428, 1.543206, 1.972457], [1.645372, 4.265767, 1.976338], [9.955299, 4.298663, 1.915472], [4.436398, 4.319351, 1.972457], [7.212543, 1.527232, 1.972457], [3.113687, 2.927578, 3.882963], [2.969748, 5.663995, 3.879218], [5.82077, 2.849944, 3.882963], [8.573577, 0.153497, 4.120562], [8.557187, 2.993882, 3.879218], [8.247726, 2.036993, 13.960594], [2.169987, 3.238717, 13.959883], [9.955299, 4.298663, 14.201136], [6.686836, -0.168279, 13.959883], [0.609097, 1.033445, 13.960594], [1.948986, 5.157102, 12.059539], [4.143377, 3.438953, 12.058441], [6.332145, 1.820254, 12.058441], [8.573577, 0.153497, 11.993964], [8.050294, 4.014644, 12.059539], [6.62844, -0.120062, 10.091081], [0.557076, 0.970742, 10.091516], [8.299746, 2.099696, 10.091516], [2.228383, 3.190499, 10.091081], [9.955299, 4.298663, 10.092976], [8.573577, 0.153497, 8.187253], [2.524724, 1.249775, 8.12442], [1.949286, 5.159147, 8.124262], [4.142968, 3.438906, 8.12442], [6.332099, 1.820663, 8.12442], [2.165662, 3.244516, 6.223502], [9.955299, 4.298663, 5.979509], [6.691161, -0.174078, 6.223502], [0.61093, 1.032209, 6.220184], [8.245893, 2.038229, 6.220184], [3.035306, 0.231173, 16.320524], [8.648689, 5.697824, 16.302062], [5.732457, 0.142114, 16.320524], [5.821517, 2.839265, 16.320524], [5.810133, 5.680385, 16.063452], [4.428411, 1.535219, 18.260063], [7.218388, -1.203893, 18.198949], [4.452743, 7.035574, 18.198949], [7.167524, 4.325196, 18.198949], [4.417237, -1.225543, 18.202949], [5.796031, 2.911037, -0.011482], [5.810133, 5.680385, 0.008793], [3.060792, 0.159402, -0.011482], [8.569348, 5.696484, 0.013588], [5.804228, 0.1676, -0.011482], [7.158959, 4.318258, 1.976338], [4.420425, -1.248912, 1.972457], [4.428411, 1.535219, 1.930165], [7.21145, -1.195329, 1.976338], [4.461308, 7.042512, 1.976338], [8.650519, 5.696776, 3.879218], [5.743136, 0.14286, 3.882963], [0.299636, 0.076556, 3.879218], [5.810133, 5.680385, 4.120562], [3.036053, 0.220494, 3.882963], [2.724913, -0.723205, 13.959883], [7.693629, 6.006237, 13.960594], [4.428411, 1.535219, 14.21224], [3.926638, 5.354534, 13.960594], [6.13191, 3.793643, 13.959883], [4.713446, -0.368515, 12.058441], [6.907837, -2.086663, 12.059539], [3.569973, 7.346126, 12.059539], [5.810133, 5.680385, 11.993964], [2.524678, 1.250185, 12.058441], [3.863934, 5.406553, 10.091516], [6.083692, 3.735248, 10.091081], [2.77313, -0.66481, 10.091081], [7.756333, 5.954216, 10.091516], [4.428411, 1.535219, 10.091275], [5.810133, 5.680385, 8.187253], [8.052339, 4.014344, 8.124262], [4.713855, -0.368468, 8.12442], [6.907537, -2.088709, 8.124262], [3.567928, 7.346426, 8.124262], [7.694866, 6.00807, 6.220184], [4.428411, 1.535219, 5.9802], [3.925401, 5.352701, 6.220184], [6.137709, 3.797968, 6.223502], [2.719114, -0.72753, 6.223502]]}, "relaxed_by_dft_angstrom": {"symbols": ["Pd", "Pd", "Pd", "Pd", "Pd", "Pd", "Pd", "Pd", "Pd", "Pd", "Pd", "Pd", "Pd", "Pd", "Pd", "Pd", "Pd", "Pd", "Pd", "Pd", "Pd", "Pd", "Pd", "Pd", "Pd", "Pd", "Pd", "Pd", "Pd", "Pd", "Pd", "Pd", "Pd", "Pd", "Pd", "Pd", "Pd", "Pd", "Pd", "Pd", "Pd", "Pd", "Pd", "Pd", "Pd", "Pd", "Pd", "Pd", "Pd", "Pd", "Pd", "Pd", "Pd", "Pd", "Pd", "Ga", "Pd", "Pd", "Pd", "Pd", "Pd", "Pd", "Pd", "Pd", "Pd", "Pd", "Pd", "Pd", "Pd", "Pd", "Pd", "Pd", "Pd", "Pd", "Pd", "Pd", "Pd", "Pd", "Pd", "Pd", "Pd", "Pd", "Pd", "Pd", "Pd", "Pd", "Pd", "Pd", "Pd", "Pd", "Pd", "Pd", "Pd", "Pd", "Pd", "Pd", "Pd", "Pd", "Pd", "Pd"], "cell": [[8.290332, -2.763444, 0.0], [2.763444, 8.290332, 0.0], [0.0, 0.0, 20.149965]], "positions": [[8.554343, 2.9897, 16.306051], [3.11769, 2.920695, 16.322949], [2.973931, 5.661151, 16.306051], [0.302479, 0.080739, 16.306051], [8.573577, 0.153497, 16.063978], [9.955299, 4.298663, 18.262579], [4.435653, 4.288693, 18.20205], [7.181886, 1.527977, 18.20205], [1.674937, 1.542461, 18.20205], [1.632013, 4.275299, 18.198199], [0.303473, 0.155024, 0.012075], [8.573577, 0.153497, 0.006208], [8.55335, 2.915414, 0.012075], [3.051826, 2.900747, -0.015072], [3.048216, 5.660158, 0.012075], [1.647142, 1.54007, 1.96932], [1.639667, 4.266533, 1.976455], [9.955299, 4.298663, 1.917261], [4.433262, 4.316488, 1.96932], [7.209681, 1.530368, 1.96932], [3.108691, 2.921425, 3.880529], [2.966487, 5.658867, 3.880945], [5.814618, 2.854939, 3.880529], [8.573577, 0.153497, 4.119152], [8.552059, 2.997143, 3.880945], [8.251956, 2.035932, 13.961949], [2.177341, 3.234472, 13.959534], [9.955299, 4.298663, 14.205853], [6.679482, -0.164034, 13.959534], [0.604867, 1.034506, 13.961949], [1.948988, 5.157836, 12.062405], [4.144506, 3.440598, 12.056947], [6.33379, 1.819124, 12.056947], [8.573577, 0.153497, 11.996525], [8.051029, 4.014643, 12.062405], [6.629281, -0.121511, 10.091963], [0.556724, 0.970719, 10.092293], [8.300099, 2.099719, 10.092293], [2.227542, 3.191949, 10.091963], [9.955299, 4.298663, 10.093947], [8.573577, 0.153497, 8.185863], [2.52406, 1.250193, 8.125383], [1.949326, 5.159038, 8.124258], [4.143385, 3.43957, 8.125383], [6.332762, 1.820245, 8.125383], [2.167735, 3.243929, 6.223043], [9.955299, 4.298663, 5.979528], [6.689088, -0.173491, 6.223043], [0.609838, 1.032655, 6.220796], [8.246985, 2.037783, 6.220796], [3.042935, 0.224498, 16.322949], [8.646336, 5.699619, 16.306051], [5.739133, 0.149743, 16.322949], [5.813887, 2.84594, 16.322949], [5.810133, 5.680385, 16.063978], [4.428411, 1.535219, 18.27184], [7.22481, -1.204861, 18.198199], [4.451775, 7.029152, 18.198199], [7.168492, 4.331618, 18.198199], [4.421169, -1.218255, 18.20205], [5.793939, 2.911804, -0.015072], [5.810133, 5.680385, 0.006208], [3.062883, 0.158634, -0.015072], [8.572051, 5.700612, 0.012075], [5.804996, 0.169691, -0.015072], [7.159726, 4.323963, 1.976455], [4.423561, -1.24605, 1.96932], [4.428411, 1.535219, 1.926], [7.217156, -1.196095, 1.976455], [4.460541, 7.036807, 1.976455], [8.65378, 5.701903, 3.880945], [5.748132, 0.149013, 3.880529], [0.304764, 0.073295, 3.880945], [5.810133, 5.680385, 4.119152], [3.042205, 0.215499, 3.880529], [2.729158, -0.715851, 13.959534], [7.692568, 6.002007, 13.961949], [4.428411, 1.535219, 14.197438], [3.927699, 5.358764, 13.961949], [6.127664, 3.786289, 13.959534], [4.712316, -0.370159, 12.056947], [6.907835, -2.087398, 12.062405], [3.569238, 7.346128, 12.062405], [5.810133, 5.680385, 11.996525], [2.523033, 1.251314, 12.056947], [3.863911, 5.406907, 10.092293], [6.085142, 3.736089, 10.091963], [2.771681, -0.66565, 10.091963], [7.756356, 5.953863, 10.092293], [4.428411, 1.535219, 10.089492], [5.810133, 5.680385, 8.185863], [8.052231, 4.014304, 8.124258], [4.713437, -0.369132, 8.125383], [6.907496, -2.0886, 8.124258], [3.568036, 7.346466, 8.124258], [7.694419, 6.006977, 6.220796], [4.428411, 1.535219, 5.983511], [3.925848, 5.353793, 6.220796], [6.137121, 3.795896, 6.223043], [2.719702, -0.725458, 6.223043]]}}, {"cell": "Σ5(100) twist boundary with one Ga", "site": "interstitial, with like sites only 2.79 Å apart, 9 neighbours at 2.38–2.66 Å and the next at 3.35", "energy_from_the_grain_eV": 0.17, "k_mesh": [4, 4, 2], "energy_eV": -702358.1925967403, "stress_GPa": [[0.2889, -0.0507, 0.5114], [-0.0507, 0.3628, -0.2027], [0.5114, -0.2027, -1.6136]], "total_site_moment_bohr_magnetons": 0.0, "start_made_by": "relaxation in the learned potential PET-OMat", "start_angstrom": {"symbols": ["Pd", "Pd", "Pd", "Pd", "Pd", "Pd", "Pd", "Pd", "Pd", "Pd", "Pd", "Pd", "Pd", "Pd", "Pd", "Pd", "Pd", "Pd", "Pd", "Pd", "Pd", "Pd", "Pd", "Pd", "Pd", "Pd", "Pd", "Pd", "Pd", "Pd", "Pd", "Pd", "Pd", "Pd", "Pd", "Pd", "Pd", "Pd", "Pd", "Pd", "Pd", "Pd", "Pd", "Pd", "Pd", "Pd", "Pd", "Pd", "Pd", "Pd", "Pd", "Pd", "Pd", "Pd", "Pd", "Pd", "Pd", "Pd", "Pd", "Pd", "Pd", "Pd", "Pd", "Pd", "Pd", "Pd", "Pd", "Pd", "Pd", "Pd", "Pd", "Pd", "Pd", "Pd", "Pd", "Pd", "Pd", "Pd", "Pd", "Pd", "Pd", "Pd", "Pd", "Pd", "Pd", "Pd", "Pd", "Pd", "Pd", "Pd", "Pd", "Pd", "Pd", "Pd", "Pd", "Pd", "Pd", "Pd", "Pd", "Pd", "Ga"], "cell": [[8.290332, -2.763444, 0.0], [2.763444, 8.290332, 0.0], [0.0, 0.0, 20.149965]], "positions": [[8.266799, 3.135817, 16.275625], [2.843968, 2.990395, 16.339715], [2.724928, 5.724411, 16.215765], [-0.017704, 0.22762, 16.304375], [8.462013, 0.253159, 16.176891], [9.709724, 4.374062, 18.255248], [4.153695, 4.43061, 18.243177], [6.958939, 1.607378, 18.20066], [1.394379, 1.60757, 18.243597], [1.403758, 4.385452, 18.221675], [0.03391, 0.232111, 0.031306], [8.323483, 0.243325, 0.02259], [8.317267, 2.988397, 0.022939], [2.784972, 3.001748, 0.034155], [2.796396, 5.769904, 0.037268], [1.398186, 1.60777, 1.966315], [1.396295, 4.37192, 1.985734], [9.719868, 4.358243, 1.938551], [4.190793, 4.408763, 1.969551], [6.977554, 1.603653, 1.999149], [2.86871, 2.998652, 3.820401], [2.781081, 5.705499, 3.928299], [5.53243, 2.927596, 3.867772], [8.420183, 0.219857, 4.050496], [8.295443, 3.102604, 3.940466], [8.915901, 2.167171, 13.931285], [2.500349, 3.19733, 13.847196], [10.236743, 4.472716, 14.088641], [6.977314, -0.762329, 14.178364], [1.11919, 0.949049, 14.062804], [2.250118, 5.096296, 11.893612], [4.420877, 3.362053, 11.981606], [6.613285, 1.694107, 12.180067], [8.797509, 0.061623, 12.056429], [8.269001, 3.921653, 11.972352], [6.876794, -0.180956, 10.084994], [0.798794, 0.919353, 10.044115], [8.524829, 1.99144, 10.079279], [2.467335, 3.101974, 10.045457], [10.198844, 4.240413, 10.020657], [8.779887, 0.077557, 8.145931], [2.748033, 1.177174, 8.109936], [2.182983, 5.085632, 8.119468], [4.411686, 3.367584, 8.097053], [6.572877, 1.744382, 8.074739], [2.407898, 3.175528, 6.262612], [10.103691, 4.269783, 6.031219], [6.854324, -0.241175, 6.15529], [0.882513, 0.986595, 6.130439], [8.521125, 1.943544, 6.204413], [2.737852, 0.294957, 16.248476], [8.352112, 5.779265, 16.330209], [5.460531, 0.14077, 16.327801], [5.464483, 3.002555, 16.369558], [5.590273, 5.748592, 16.135322], [4.160221, 1.596075, 18.281767], [6.939251, -1.126055, 18.242119], [4.17089, 7.132603, 18.181697], [6.909436, 4.394067, 18.250078], [4.120801, -1.172272, 18.238893], [5.557993, 2.994766, 0.023078], [5.540525, 5.764629, 0.03882], [2.781074, 0.212655, 0.035268], [8.312112, 5.759941, 0.033315], [5.56751, 0.228929, 0.021833], [6.923212, 4.368946, 1.963545], [4.159205, -1.158814, 1.983958], [4.19644, 1.590802, 1.928186], [6.958468, -1.114903, 1.961008], [4.209479, 7.128762, 2.017096], [8.393767, 5.768918, 3.818139], [5.549367, 0.18294, 3.913114], [0.001591, 0.168456, 3.875415], [5.656515, 5.740955, 4.058462], [2.772902, 0.335847, 3.940269], [3.023795, -0.91193, 13.943645], [7.869657, 5.790176, 13.846986], [4.410141, 1.417892, 14.161226], [4.020326, 5.367261, 13.941026], [6.228264, 3.831587, 13.977307], [4.987445, -0.466623, 12.055821], [7.173514, -2.161115, 11.959047], [3.837664, 7.312372, 11.997267], [6.008555, 5.605119, 11.916223], [2.772003, 1.162477, 11.973689], [4.126442, 5.3417, 10.008789], [6.33023, 3.632606, 10.060347], [3.019769, -0.730914, 10.03564], [7.981925, 5.887096, 10.044443], [4.703742, 1.448674, 10.075517], [6.030666, 5.599324, 8.139727], [8.2612, 3.924971, 8.118338], [4.958225, -0.428913, 8.114727], [7.157469, -2.136912, 8.093753], [3.803363, 7.291812, 8.063418], [7.929425, 5.933129, 6.259953], [4.580214, 1.505702, 6.019949], [4.09416, 5.286935, 6.170358], [6.408394, 3.738008, 6.130496], [2.994139, -0.816136, 6.206924], [6.786179, 1.579645, 14.812982]]}, "relaxed_by_dft_angstrom": {"symbols": ["Pd", "Pd", "Pd", "Pd", "Pd", "Pd", "Pd", "Pd", "Pd", "Pd", "Pd", "Pd", "Pd", "Pd", "Pd", "Pd", "Pd", "Pd", "Pd", "Pd", "Pd", "Pd", "Pd", "Pd", "Pd", "Pd", "Pd", "Pd", "Pd", "Pd", "Pd", "Pd", "Pd", "Pd", "Pd", "Pd", "Pd", "Pd", "Pd", "Pd", "Pd", "Pd", "Pd", "Pd", "Pd", "Pd", "Pd", "Pd", "Pd", "Pd", "Pd", "Pd", "Pd", "Pd", "Pd", "Pd", "Pd", "Pd", "Pd", "Pd", "Pd", "Pd", "Pd", "Pd", "Pd", "Pd", "Pd", "Pd", "Pd", "Pd", "Pd", "Pd", "Pd", "Pd", "Pd", "Pd", "Pd", "Pd", "Pd", "Pd", "Pd", "Pd", "Pd", "Pd", "Pd", "Pd", "Pd", "Pd", "Pd", "Pd", "Pd", "Pd", "Pd", "Pd", "Pd", "Pd", "Pd", "Pd", "Pd", "Pd", "Ga"], "cell": [[8.290332, -2.763444, 0.0], [2.763444, 8.290332, 0.0], [0.0, 0.0, 20.149965]], "positions": [[8.284772, 3.121594, 16.273833], [2.828584, 2.99859, 16.347764], [2.741772, 5.729391, 16.225465], [-0.030717, 0.238562, 16.295493], [8.454784, 0.245683, 16.179709], [9.712709, 4.373336, 18.255801], [4.158737, 4.43255, 18.248362], [6.953702, 1.606483, 18.190575], [1.393963, 1.609184, 18.242851], [1.401795, 4.390993, 18.225617], [0.038938, 0.230151, 0.031394], [8.324405, 0.243722, 0.018496], [8.313702, 2.989443, 0.021913], [2.790282, 3.005867, 0.033342], [2.7966, 5.769706, 0.038996], [1.402528, 1.610384, 1.963743], [1.397207, 4.373876, 1.984744], [9.722053, 4.359061, 1.936627], [4.195918, 4.407617, 1.96858], [6.979596, 1.59916, 2.003211], [2.87442, 2.994382, 3.816616], [2.785062, 5.705031, 3.927242], [5.532557, 2.933481, 3.86914], [8.43536, 0.213912, 4.052207], [8.29792, 3.096221, 3.938258], [8.887882, 2.138173, 13.916325], [2.501109, 3.184379, 13.84725], [10.228491, 4.43472, 14.079278], [6.970591, -0.716249, 14.15734], [1.093215, 0.934292, 14.045021], [2.247409, 5.098228, 11.90252], [4.426116, 3.364625, 11.984003], [6.612212, 1.680446, 12.196472], [8.806368, 0.057862, 12.042073], [8.269545, 3.924698, 11.973168], [6.875078, -0.184938, 10.084127], [0.802864, 0.917082, 10.043245], [8.517477, 1.992723, 10.081241], [2.469956, 3.110459, 10.047422], [10.196746, 4.240382, 10.02395], [8.778274, 0.080027, 8.148169], [2.745675, 1.180979, 8.110967], [2.180506, 5.087634, 8.12092], [4.412687, 3.370283, 8.097146], [6.569852, 1.741899, 8.072072], [2.403835, 3.172716, 6.264588], [10.088513, 4.273793, 6.030522], [6.850418, -0.239918, 6.156301], [0.874936, 0.98406, 6.135685], [8.527583, 1.946377, 6.206622], [2.733074, 0.300895, 16.246028], [8.343902, 5.772098, 16.34413], [5.459201, 0.137171, 16.322766], [5.457393, 3.030211, 16.367258], [5.596691, 5.759612, 16.145158], [4.158806, 1.598465, 18.275286], [6.941815, -1.129156, 18.241381], [4.16996, 7.137173, 18.178415], [6.911495, 4.395429, 18.249397], [4.11897, -1.164184, 18.243246], [5.563619, 2.99091, 0.019676], [5.541533, 5.765225, 0.040258], [2.779591, 0.216827, 0.036282], [8.315708, 5.764024, 0.03123], [5.568217, 0.228789, 0.017597], [6.927026, 4.368289, 1.962284], [4.162881, -1.157565, 1.981797], [4.202338, 1.590635, 1.927135], [6.963527, -1.114059, 1.960037], [4.211695, 7.125434, 2.020818], [8.399598, 5.762686, 3.814857], [5.555568, 0.18037, 3.913602], [0.002623, 0.175551, 3.874144], [5.670001, 5.734252, 4.057732], [2.77702, 0.329531, 3.933136], [3.038738, -0.902595, 13.947996], [7.887359, 5.792421, 13.850297], [4.418893, 1.421463, 14.151276], [4.032435, 5.357362, 13.950105], [6.244625, 3.819527, 13.966821], [4.980055, -0.467663, 12.049858], [7.179522, -2.159661, 11.962185], [3.838943, 7.301657, 12.00632], [6.011605, 5.60718, 11.922121], [2.771803, 1.1619, 11.972079], [4.124453, 5.341801, 10.01174], [6.331745, 3.631061, 10.063537], [3.013059, -0.732686, 10.034764], [7.979293, 5.890683, 10.045524], [4.703875, 1.447504, 10.074799], [6.026211, 5.60199, 8.140274], [8.257837, 3.927268, 8.119797], [4.953044, -0.426495, 8.112309], [7.155147, -2.135083, 8.096003], [3.79791, 7.290552, 8.058159], [7.92181, 5.932902, 6.261537], [4.566669, 1.507318, 6.018535], [4.088511, 5.289786, 6.169459], [6.402871, 3.734902, 6.136324], [2.997179, -0.812019, 6.204724], [6.772057, 1.589548, 14.848102]]}}], "run_times": ["r²SCAN equation of state in the DFT code (1 atoms): 6 s on 16 vCPUs (AMD EPYC).", "vibrations with the learned potential PET-OMat (108 atoms): 68 s on 16 vCPUs (Intel Xeon).", "search for sites, and vibrations, with the learned potential PET-OMat, 4 runs (88 to 108 atoms): 109 to 261 s each on 16 vCPUs (AMD EPYC).", "r²SCAN relaxation, 16 runs (88 to 108 atoms): 31 to 596 s each on 16 vCPUs (AMD EPYC, Intel Xeon).", "search for the boundary's structure with the learned potential PET-OMat, 3 runs (88 to 100 atoms): 54 to 67 s each on 16 vCPUs (AMD EPYC, Intel Xeon)."]}